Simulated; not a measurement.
{"series": "On fluorides and fluorinated surfaces, Si(CH₃)₄ hands one CH₃ to a metal atom, and leaves with one of the surface's halogen atoms", "what_changes": "the surface", "about": "These values are gathered from the members' own records, and the series may have further members that aren't given here. A pair of members is compared in the methods that have both. The methods disagree on it if two put it in opposite orders, each by more than any stated margin, and it's otherwise too close to tell if one is within that margin. Signs are counted likewise. A percentage is null where the mean size is within the margin. Agreement between methods doesn't show that they're right.", "quantities": [{"quantity": "the barrier from the lowest earlier minimum on the surface to the saddle, in eV", "methods_and_checks": [{"for": ["CaF₂(111)", "GaF₃(01-12) at its fivefold site", "GaF₃(01-12) with one added GaF₃ unit", "GaN(0001), with three F for every four top Ga atoms", "HfF₄(-111)", "HfF₄(100)", "HfF₄(100) with one added HfF₄ unit", "InF₃(01-12)", "LaF₃(0001)", "LiF(100)", "MgF₂(110)", "ScF₃(100) at its fivefold site", "ScF₃(100) at its sixfold site", "SnF₄(001)", "SrF₂(111)", "YF₃(010)", "ZnF₂(110)", "amorphous AlF₃", "amorphous AlOF", "amorphous Al₂O₃ with 7.2 F per nm²", "amorphous GaF₃", "amorphous HfF₄", "amorphous HfOF₂", "amorphous HfO₂ with 6.7 F per nm²", "amorphous ZrF₄", "fluorinated anatase TiO₂(101), with 10.3 F per nm²", "fluorinated bixbyite In₂O₃(111), with 3.4 F per nm²", "fluorinated bixbyite Y₂O₃(111), with 3.1 F per nm²", "fluorinated monoclinic HfO₂(-111), with 18.3 F per nm²", "fluorinated monoclinic ZrO₂(-111), with 18.0 F per nm²", "fluorinated rutile SnO₂(110), with 9.3 F per nm²", "fluorinated α-Al₂O₃(0001), with 10.2 F per nm²", "fluorinated α-Al₂O₃(0001), with 15.3 F per nm²", "fluorinated β-Ga₂O₃(010), with 11.6 F per nm²", "α-AlF₃(01-12) at its fivefold site", "α-AlF₃(01-12) at its sixfold site", "α-AlF₃(01-12) with one added AlF₃ unit", "α-AlF₃(11-20)", "β-PbF₂(111)", "β-ZrF₄(-111)", "β-ZrF₄(100)", "β-ZrF₄(100) with one added ZrF₄ unit"], "about": "A model of a step in thermal atomic layer etching. Materials and reagents are varied systematically, so this pair needn't be a known or workable etch. A star marks what is bound to the surface. Each gas is the one written molecule, though some would condense or form dimers, as those of Al and Ga do strongly. Plane-wave PAW DFT on slabs in the DFT code, with no zero-point terms. A learned potential proposed the structures, r²SCAN+rVV10 converged them, and any other method is a single point on those. This sort missed our check against the temperatures at which chlorosilanes begin to exchange Cl for F on fluoride powders, which tests only an order. Over 14 cases, the path's highest point over the free reagent in r²SCAN+rVV10 put 16 of 22 like pairs (73%) in the measured order, where the mark was 75% and chance gives 50%. No other reagent or sort of surface was tested. Si(CH₃)₄, which doesn't react, lay above SiCl₄ on 5 of the 5 fluorides that have both values, where the mark was 5 of 6. No single step's measured barrier was found. RPBE has no dispersion term, so can put a state that dispersion binds, as it does a large adsorbed molecule, far too high. The methods' agreement is therefore also counted without it. A search with twice the effort and another seed led DFT to a highest saddle or a product over 0.1 eV lower in 8 of 28 repeated cases (by up to 1.19 eV), and to another sort of outcome in 3. On bare oxides alone, it found a lower one in 4 of 7. "}, {"for": ["amorphous SiO₂ with 4.1 F per nm²", "α-cristobalite SiO₂(101) with 4.9 F per nm²", "β-Si₃N₄(0001) with 6.0 F and 6.0 NH per nm²"], "about": "A model of a step in thermal atomic layer etching. Materials and reagents are varied systematically, so this pair needn't be a known or workable etch. A star marks what is bound to the surface. Each gas is the one written molecule, though some would condense or form dimers, as those of Al and Ga do strongly. Plane-wave PAW DFT on slabs in the DFT code, with no zero-point terms. A learned potential proposed the structures, r²SCAN+rVV10 converged them, and any other method is a single point on those. This sort missed our check against the temperatures at which chlorosilanes begin to exchange Cl for F on fluoride powders, which tests only an order. Over 14 cases, the path's highest point over the free reagent in r²SCAN+rVV10 put 16 of 22 like pairs (73%) in the measured order, where the mark was 75% and chance gives 50%. No other reagent or sort of surface was tested. Si(CH₃)₄, which doesn't react, lay above SiCl₄ on 5 of the 5 fluorides that have both values, where the mark was 5 of 6. No single step's measured barrier was found. RPBE has no dispersion term, so can put a state that dispersion binds, as it does a large adsorbed molecule, far too high. The methods' agreement is therefore also counted without it. A value “on a cluster” is a hybrid's on the slab, corrected to the named method on a cluster that is cut from it, and so isn't independent of that hybrid's. A search with twice the effort and another seed led DFT to a highest saddle or a product over 0.1 eV lower in 8 of 28 repeated cases (by up to 1.19 eV), and to another sort of outcome in 3. On bare oxides alone, it found a lower one in 4 of 7. "}], "members": [{"member": "CaF₂(111)", "note": "F* + Si(CH₃)₄ → CH₃* + SiF(CH₃)₃. Si goes to a bridging F of the same Ca atom. Its own record lists a doubt.", "r²SCAN+rVV10": 2.52, "HSE06-D3(BJ)": 2.56, "rev-vdW-DF2": 2.57, "RPBE": 2.84, "ωB97M-V": 2.56}, {"member": "GaF₃(01-12) at its fivefold site", "note": "F* + Si(CH₃)₄ → CH₃* + SiF(CH₃)₃. Si goes to a terminal F that isn't bonded to that Ga atom. In r²SCAN+rVV10 this path's own products lie 0.3 eV above the saddle.", "r²SCAN+rVV10": 0.76, "HSE06-D3(BJ)": 0.8, "rev-vdW-DF2": 0.67, "RPBE": 0.79, "ωB97M-V": 0.63}, {"member": "GaF₃(01-12) with one added GaF₃ unit", "note": "F* + Si(CH₃)₄ → CH₃* + SiF(CH₃)₃. Si goes to a bridging F of the same Ga atom. The path also pulls the metal atom from its site. No path was converged up to one of its minima, so a higher saddle may lie there. Its path's highest saddle is another motion's."}, {"member": "GaN(0001), with three F for every four top Ga atoms", "note": "F* + Si(CH₃)₄ → CH₃* + SiF(CH₃)₃. Si goes to a bridging F that isn't bonded to that Ga atom. The path starts after a move of one of the surface's F, whose barrier is unknown. Its own record lists a doubt.", "r²SCAN+rVV10": 0.61, "HSE06-D3(BJ)": 0.61, "rev-vdW-DF2": 0.5, "RPBE": 0.47, "ωB97M-V": 0.45}, {"member": "HfF₄(-111)", "note": "F* + Si(CH₃)₄ → CH₃* + SiF(CH₃)₃. Si goes to a terminal F of the same Hf atom.", "r²SCAN+rVV10": 1.37, "HSE06-D3(BJ)": 1.46, "rev-vdW-DF2": 1.41, "RPBE": 1.83, "ωB97M-V": 1.33}, {"member": "HfF₄(100)", "note": "F* + Si(CH₃)₄ → CH₃* + SiF(CH₃)₃. Si goes to a terminal F of the same Hf atom.", "r²SCAN+rVV10": 1.42, "HSE06-D3(BJ)": 1.48, "rev-vdW-DF2": 1.39, "RPBE": 1.62, "ωB97M-V": 1.37}, {"member": "HfF₄(100) with one added HfF₄ unit", "note": "No reliable value was found."}, {"member": "InF₃(01-12)", "note": "F* + Si(CH₃)₄ → CH₃* + SiF(CH₃)₃. Si goes to a bridging F of the same In atom. Its own record lists a doubt.", "r²SCAN+rVV10": 0.87, "HSE06-D3(BJ)": 0.89, "rev-vdW-DF2": 0.75, "RPBE": 1.03, "ωB97M-V": 0.89}, {"member": "LaF₃(0001)", "note": "F* + Si(CH₃)₄ → CH₃* + SiF(CH₃)₃. Si goes to a bridging F of the same La atom. Its own record lists a doubt.", "r²SCAN+rVV10": 2.11, "HSE06-D3(BJ)": 2.13, "rev-vdW-DF2": 2.13, "RPBE": 2.39, "ωB97M-V": 2.13}, {"member": "LiF(100)", "note": "F* + Si(CH₃)₄ → CH₃* + SiF(CH₃)₃. Si goes to a bridging F of the same Li atom. Its own record lists a doubt.", "r²SCAN+rVV10": 2.96, "HSE06-D3(BJ)": 2.94, "rev-vdW-DF2": 2.93, "RPBE": 3.22, "ωB97M-V": 2.93}, {"member": "MgF₂(110)", "note": "F* + Si(CH₃)₄ → CH₃* + SiF(CH₃)₃. Si goes to a bridging F that isn't bonded to that Mg atom. Once the gas had left, the ligand moved to another atom.", "r²SCAN+rVV10": 2.52, "HSE06-D3(BJ)": 2.58, "rev-vdW-DF2": 2.44, "RPBE": 2.64, "ωB97M-V": 2.53}, {"member": "ScF₃(100) at its fivefold site", "note": "F* + Si(CH₃)₄ → CH₃* + SiF(CH₃)₃. Si goes to a terminal F that isn't bonded to that Sc atom. In r²SCAN+rVV10 this path's own products lie 0.6 eV above the saddle. Its own record lists a doubt.", "r²SCAN+rVV10": 1.82, "HSE06-D3(BJ)": 1.97, "rev-vdW-DF2": 1.89, "RPBE": 2.38, "ωB97M-V": 1.81}, {"member": "ScF₃(100) at its sixfold site", "note": "F* + Si(CH₃)₄ → CH₃* + SiF(CH₃)₃. Si goes to a terminal F of the same Sc atom. In r²SCAN+rVV10 this path's own products lie 0.2 eV above the saddle.", "r²SCAN+rVV10": 1.85, "HSE06-D3(BJ)": 1.99, "rev-vdW-DF2": 1.93, "RPBE": 2.4, "ωB97M-V": 1.85}, {"member": "SnF₄(001)", "note": "F* + Si(CH₃)₄ → CH₃* + SiF(CH₃)₃. Si goes to a terminal F of the same Sn atom. No path was found."}, {"member": "SrF₂(111)", "note": "F* + Si(CH₃)₄ → CH₃* + SiF(CH₃)₃. Si goes to a bridging F of the same Sr atom.", "r²SCAN+rVV10": 2.51, "HSE06-D3(BJ)": 2.49, "rev-vdW-DF2": 2.55, "RPBE": 2.96, "ωB97M-V": 2.53}, {"member": "YF₃(010)", "note": "F* + Si(CH₃)₄ → CH₃* + SiF(CH₃)₃. Si goes to a bridging F of the same Y atom.", "r²SCAN+rVV10": 2.25, "HSE06-D3(BJ)": 2.29, "rev-vdW-DF2": 2.26, "RPBE": 2.66, "ωB97M-V": 2.26}, {"member": "ZnF₂(110)", "note": "F* + Si(CH₃)₄ → CH₃* + SiF(CH₃)₃. Si goes to a bridging F that isn't bonded to that Zn atom.", "r²SCAN+rVV10": 1.79, "HSE06-D3(BJ)": 1.87, "rev-vdW-DF2": 1.6, "RPBE": 1.7, "ωB97M-V": 1.75}, {"member": "amorphous AlF₃", "note": "F* + Si(CH₃)₄ → CH₃* + SiF(CH₃)₃. Si goes to a terminal F of the same Al atom. Its own record lists a doubt.", "r²SCAN+rVV10": 1.95, "HSE06-D3(BJ)": 2.04, "rev-vdW-DF2": 1.86, "RPBE": 2.07, "ωB97M-V": 1.92}, {"member": "amorphous AlOF", "note": "F* + Si(CH₃)₄ → CH₃* + SiF(CH₃)₃. Si goes to a bridging F of the same Al atom. Once the gas had left, the ligand moved to another atom. Its starting surface lies 0.2 eV above its lowest form. Its own record lists a doubt.", "r²SCAN+rVV10": 2.04, "HSE06-D3(BJ)": 2.11, "rev-vdW-DF2": 1.98, "RPBE": 2.3, "ωB97M-V": 1.98}, {"member": "amorphous Al₂O₃ with 7.2 F per nm²", "note": "F* + Si(CH₃)₄ → CH₃* + SiF(CH₃)₃. Si goes to a bridging F that isn't bonded to that Al atom. No path was converged up to one of its minima, so a higher saddle may lie there. It's on the prepared surface, which can rebuild to a lower form. Its own record lists a doubt.", "r²SCAN+rVV10": 1.44, "HSE06-D3(BJ)": 1.44, "rev-vdW-DF2": 1.31, "RPBE": 1.32, "ωB97M-V": 1.44}, {"member": "amorphous GaF₃", "note": "F* + Si(CH₃)₄ → CH₃* + SiF(CH₃)₃. Si goes to a terminal F that isn't bonded to that Ga atom. Its path ends far above the lowest product."}, {"member": "amorphous HfF₄", "note": "F* + Si(CH₃)₄ → CH₃* + SiF(CH₃)₃. Si goes to a terminal F of the same Hf atom. Its own record lists a doubt. It counts from the gas bound at another site.", "r²SCAN+rVV10": 1.32, "HSE06-D3(BJ)": 1.39, "rev-vdW-DF2": 1.31, "RPBE": 1.63, "ωB97M-V": 1.33}, {"member": "amorphous HfOF₂", "note": "F* + Si(CH₃)₄ → CH₃* + SiF(CH₃)₃. Si goes to a terminal F of the same Hf atom. No path was converged up to one of its minima, so a higher saddle may lie there. Its starting surface lies 0.2 eV above its lowest form. Its own record lists a doubt. It counts from the gas bound at another site.", "r²SCAN+rVV10": 2.04, "HSE06-D3(BJ)": 2.12, "rev-vdW-DF2": 1.96, "RPBE": 2.01, "ωB97M-V": 2.03}, {"member": "amorphous HfO₂ with 6.7 F per nm²", "note": "F* + Si(CH₃)₄ → CH₃* + SiF(CH₃)₃. Si goes to a terminal F of the same Hf atom. The whole face can rebuild to a lower form. Its starting surface lies 0.2 eV above its lowest form. Its own record lists a doubt.", "r²SCAN+rVV10": 1.95, "HSE06-D3(BJ)": 2.16, "rev-vdW-DF2": 1.96, "RPBE": 2.07, "ωB97M-V": 1.95}, {"member": "amorphous SiO₂ with 4.1 F per nm²", "note": "F* + Si(CH₃)₄ → CH₃* + SiF(CH₃)₃. Si goes to a terminal F of the same Si atom. It's on the prepared surface, which can rebuild to a lower form. Its own record lists a doubt.", "r²SCAN+rVV10": 2.6, "CCSD(T) on a cluster": 2.85, "HSE06-D3(BJ)": 2.69, "rev-vdW-DF2": 2.53, "RPBE": 2.57, "ωB97M-V": 2.61}, {"member": "amorphous ZrF₄", "note": "F* + Si(CH₃)₄ → CH₃* + SiF(CH₃)₃. Si goes to a terminal F of the same Zr atom. Its own record lists a doubt.", "r²SCAN+rVV10": 1.56, "HSE06-D3(BJ)": 1.72, "rev-vdW-DF2": 1.64, "RPBE": 2.01, "ωB97M-V": 1.57}, {"member": "fluorinated anatase TiO₂(101), with 10.3 F per nm²", "note": "F* + Si(CH₃)₄ → CH₃* + SiF(CH₃)₃. Si goes to a terminal F of the same Ti atom.", "r²SCAN+rVV10": 1.99, "HSE06-D3(BJ)": 2.07, "rev-vdW-DF2": 2.0, "RPBE": 2.55}, {"member": "fluorinated bixbyite In₂O₃(111), with 3.4 F per nm²", "note": "F* + Si(CH₃)₄ → CH₃* + SiF(CH₃)₃. Si goes to a bridging F of the same In atom. Its own record lists a doubt. It counts from the gas bound at another site.", "r²SCAN+rVV10": 1.95, "HSE06-D3(BJ)": 1.96, "rev-vdW-DF2": 1.79, "RPBE": 2.08, "ωB97M-V": 1.89}, {"member": "fluorinated bixbyite Y₂O₃(111), with 3.1 F per nm²", "note": "F* + Si(CH₃)₄ → CH₃* + SiF(CH₃)₃. Si goes to a bridging F of the same Y atom. Its own record lists a doubt. It counts from the gas bound at another site.", "r²SCAN+rVV10": 3.05, "HSE06-D3(BJ)": 3.14, "rev-vdW-DF2": 3.08, "RPBE": 3.38, "ωB97M-V": 3.13}, {"member": "fluorinated monoclinic HfO₂(-111), with 18.3 F per nm²", "note": "F* + Si(CH₃)₄ → CH₃* + SiF(CH₃)₃. Si goes to a terminal F that isn't bonded to that Hf atom. The path starts after a move of one of the surface's F, whose barrier is unknown. In r²SCAN+rVV10 this path's own products lie 0.3 eV above the saddle. It's on the prepared surface, which can rebuild to a lower form. Its own record lists a doubt.", "r²SCAN+rVV10": 1.58, "HSE06-D3(BJ)": 1.59, "rev-vdW-DF2": 1.66, "RPBE": 2.62, "ωB97M-V": 1.47}, {"member": "fluorinated monoclinic ZrO₂(-111), with 18.0 F per nm²", "note": "F* + Si(CH₃)₄ → CH₃* + SiF(CH₃)₃. Si goes to a terminal F that isn't bonded to that Zr atom. The path starts after a move of one of the surface's F, whose barrier is unknown. In r²SCAN+rVV10 this path's own products lie 0.2 eV above the saddle. It's on the prepared surface, which can rebuild to a lower form. Its own record lists a doubt.", "r²SCAN+rVV10": 1.59, "HSE06-D3(BJ)": 1.58, "rev-vdW-DF2": 1.63, "RPBE": 2.59, "ωB97M-V": 1.49}, {"member": "fluorinated rutile SnO₂(110), with 9.3 F per nm²", "note": "F* + Si(CH₃)₄ → CH₃* + SiF(CH₃)₃. Si goes to a terminal F that isn't bonded to that Sn atom. The path starts after a move of one of the surface's F, whose barrier is unknown. No path was converged up to one of its minima, so a higher saddle may lie there. Its path ends far above the lowest product."}, {"member": "fluorinated α-Al₂O₃(0001), with 10.2 F per nm²", "note": "F* + Si(CH₃)₄ → CH₃* + SiF(CH₃)₃. Si goes to a terminal F of the same Al atom. No path was converged up to one of its minima, so a higher saddle may lie there. It's on the prepared surface, which can rebuild to a lower form. Its own record lists a doubt.", "r²SCAN+rVV10": 1.03, "HSE06-D3(BJ)": 1.04, "rev-vdW-DF2": 1.0, "RPBE": 1.35, "ωB97M-V": 1.0}, {"member": "fluorinated α-Al₂O₃(0001), with 15.3 F per nm²", "note": "F* + Si(CH₃)₄ → CH₃* + SiF(CH₃)₃. Si goes to a bridging F of the same Al atom. The path also pulls the metal atom from its site. Its path ends far above the lowest product."}, {"member": "fluorinated β-Ga₂O₃(010), with 11.6 F per nm²", "note": "F* + Si(CH₃)₄ → CH₃* + SiF(CH₃)₃. Si goes to a terminal F that isn't bonded to that Ga atom. In r²SCAN+rVV10 this path's own products lie 0.2 eV above the saddle. It's on the prepared surface, which can rebuild to a lower form. Its own record lists a doubt.", "r²SCAN+rVV10": 0.65, "HSE06-D3(BJ)": 0.68, "rev-vdW-DF2": 0.51, "RPBE": 0.44, "ωB97M-V": 0.51}, {"member": "α-AlF₃(01-12) at its fivefold site", "note": "F* + Si(CH₃)₄ → CH₃* + SiF(CH₃)₃. Si goes to a terminal F that isn't bonded to that Al atom. In r²SCAN+rVV10 this path's own products lie 0.9 eV above the saddle.", "r²SCAN+rVV10": 1.27, "HSE06-D3(BJ)": 1.32, "rev-vdW-DF2": 1.18, "RPBE": 1.32, "ωB97M-V": 1.2}, {"member": "α-AlF₃(01-12) at its sixfold site", "note": "F* + Si(CH₃)₄ → CH₃* + SiF(CH₃)₃. Si goes to a bridging F of the same Al atom. In r²SCAN+rVV10 this path's own products lie 0.2 eV above the saddle. DFT also followed a path whose top lies 1.29 eV lower. In r²SCAN+rVV10 another proposed path, which wasn't followed, has a saddle 0.4 eV lower. Its path ends far above the lowest product."}, {"member": "α-AlF₃(01-12) with one added AlF₃ unit", "note": "F* + Si(CH₃)₄ → CH₃* + SiF(CH₃)₃. Si goes to a bridging F of the same Al atom. No path was converged up to one of its minima, so a higher saddle may lie there. Its own record lists a doubt. It counts from the gas bound at another site.", "r²SCAN+rVV10": 1.57, "HSE06-D3(BJ)": 1.55, "rev-vdW-DF2": 1.32, "RPBE": 1.3, "ωB97M-V": 1.47}, {"member": "α-AlF₃(11-20)", "note": "F* + Si(CH₃)₄ → CH₃* + SiF(CH₃)₃. Si goes to a terminal F of the same Al atom.", "r²SCAN+rVV10": 1.09, "HSE06-D3(BJ)": 1.17, "rev-vdW-DF2": 1.07, "RPBE": 1.47, "ωB97M-V": 1.07}, {"member": "α-cristobalite SiO₂(101) with 4.9 F per nm²", "note": "F* + Si(CH₃)₄ → CH₃* + SiF(CH₃)₃. Si goes to a terminal F of the same Si atom.", "r²SCAN+rVV10": 2.52, "CCSD(T) on a cluster": 2.76, "HSE06-D3(BJ)": 2.58, "rev-vdW-DF2": 2.45, "RPBE": 2.92, "ωB97M-V": 2.51}, {"member": "β-PbF₂(111)", "note": "F* + Si(CH₃)₄ → CH₃* + SiF(CH₃)₃. Si goes to a bridging F of the same Pb atom. With a first anionic ligand this site rebuilds locally, which in three cases gained only 0.1 to 0.2 eV in r²SCAN+rVV10. The other methods probably differ mostly over that, and not over the exchange. The vacancy rebuilds likewise. It's on the prepared surface, which can rebuild to a lower form. Its own record lists a doubt. ", "r²SCAN+rVV10": 1.59, "HSE06-D3(BJ)": 1.9, "rev-vdW-DF2": 2.05, "ωB97M-V": 1.64}, {"member": "β-Si₃N₄(0001) with 6.0 F and 6.0 NH per nm²", "note": "F* + Si(CH₃)₄ → CH₃* + SiF(CH₃)₃. Si goes to a terminal F of the same Si atom. Its own record lists a doubt.", "r²SCAN+rVV10": 3.46, "CCSD(T) on a cluster": 3.62, "HSE06-D3(BJ)": 3.52, "rev-vdW-DF2": 3.32, "RPBE": 3.91, "ωB97M-V": 3.44}, {"member": "β-ZrF₄(-111)", "note": "F* + Si(CH₃)₄ → CH₃* + SiF(CH₃)₃. Si goes to a terminal F of the same Zr atom.", "r²SCAN+rVV10": 1.86, "HSE06-D3(BJ)": 1.98, "rev-vdW-DF2": 1.89, "RPBE": 2.09, "ωB97M-V": 1.89}, {"member": "β-ZrF₄(100)", "note": "F* + Si(CH₃)₄ → CH₃* + SiF(CH₃)₃. Si goes to a terminal F of the same Zr atom. Its own record lists a doubt.", "r²SCAN+rVV10": 1.51, "HSE06-D3(BJ)": 1.56, "rev-vdW-DF2": 1.49, "RPBE": 1.72, "ωB97M-V": 1.48}, {"member": "β-ZrF₄(100) with one added ZrF₄ unit", "note": "F* + Si(CH₃)₄ → CH₃* + SiF(CH₃)₃. Si goes to a terminal F of the same Zr atom. Its starting surface lies 0.1 eV above its lowest form. Its own record lists a doubt. It counts from the gas bound at another site.", "r²SCAN+rVV10": 1.63, "HSE06-D3(BJ)": 1.64, "rev-vdW-DF2": 1.54, "RPBE": 1.53, "ωB97M-V": 1.62}]}, {"quantity": "the largest rise on the whole way from the reactants to the products, any desorption included, in eV", "methods_and_checks": [{"for": ["CaF₂(111)", "GaF₃(01-12) at its fivefold site", "GaF₃(01-12) with one added GaF₃ unit", "GaN(0001), with three F for every four top Ga atoms", "HfF₄(-111)", "HfF₄(100)", "HfF₄(100) with one added HfF₄ unit", "InF₃(01-12)", "LaF₃(0001)", "LiF(100)", "MgF₂(110)", "ScF₃(100) at its fivefold site", "ScF₃(100) at its sixfold site", "SnF₄(001)", "SrF₂(111)", "YF₃(010)", "ZnF₂(110)", "amorphous AlF₃", "amorphous AlOF", "amorphous Al₂O₃ with 7.2 F per nm²", "amorphous GaF₃", "amorphous HfF₄", "amorphous HfOF₂", "amorphous HfO₂ with 6.7 F per nm²", "amorphous ZrF₄", "fluorinated anatase TiO₂(101), with 10.3 F per nm²", "fluorinated bixbyite In₂O₃(111), with 3.4 F per nm²", "fluorinated bixbyite Y₂O₃(111), with 3.1 F per nm²", "fluorinated monoclinic HfO₂(-111), with 18.3 F per nm²", "fluorinated monoclinic ZrO₂(-111), with 18.0 F per nm²", "fluorinated rutile SnO₂(110), with 9.3 F per nm²", "fluorinated α-Al₂O₃(0001), with 10.2 F per nm²", "fluorinated α-Al₂O₃(0001), with 15.3 F per nm²", "fluorinated β-Ga₂O₃(010), with 11.6 F per nm²", "α-AlF₃(01-12) at its fivefold site", "α-AlF₃(01-12) at its sixfold site", "α-AlF₃(01-12) with one added AlF₃ unit", "α-AlF₃(11-20)", "β-PbF₂(111)", "β-ZrF₄(-111)", "β-ZrF₄(100)", "β-ZrF₄(100) with one added ZrF₄ unit"], "about": "A model of a step in thermal atomic layer etching. Materials and reagents are varied systematically, so this pair needn't be a known or workable etch. A star marks what is bound to the surface. Each gas is the one written molecule, though some would condense or form dimers, as those of Al and Ga do strongly. Plane-wave PAW DFT on slabs in the DFT code, with no zero-point terms. A learned potential proposed the structures, r²SCAN+rVV10 converged them, and any other method is a single point on those. This sort missed our check against the temperatures at which chlorosilanes begin to exchange Cl for F on fluoride powders, which tests only an order. Over 14 cases, the path's highest point over the free reagent in r²SCAN+rVV10 put 16 of 22 like pairs (73%) in the measured order, where the mark was 75% and chance gives 50%. No other reagent or sort of surface was tested. Si(CH₃)₄, which doesn't react, lay above SiCl₄ on 5 of the 5 fluorides that have both values, where the mark was 5 of 6. No single step's measured barrier was found. RPBE has no dispersion term, so can put a state that dispersion binds, as it does a large adsorbed molecule, far too high. The methods' agreement is therefore also counted without it. A search with twice the effort and another seed led DFT to a highest saddle or a product over 0.1 eV lower in 8 of 28 repeated cases (by up to 1.19 eV), and to another sort of outcome in 3. On bare oxides alone, it found a lower one in 4 of 7. "}, {"for": ["amorphous SiO₂ with 4.1 F per nm²", "α-cristobalite SiO₂(101) with 4.9 F per nm²", "β-Si₃N₄(0001) with 6.0 F and 6.0 NH per nm²"], "about": "A model of a step in thermal atomic layer etching. Materials and reagents are varied systematically, so this pair needn't be a known or workable etch. A star marks what is bound to the surface. Each gas is the one written molecule, though some would condense or form dimers, as those of Al and Ga do strongly. Plane-wave PAW DFT on slabs in the DFT code, with no zero-point terms. A learned potential proposed the structures, r²SCAN+rVV10 converged them, and any other method is a single point on those. This sort missed our check against the temperatures at which chlorosilanes begin to exchange Cl for F on fluoride powders, which tests only an order. Over 14 cases, the path's highest point over the free reagent in r²SCAN+rVV10 put 16 of 22 like pairs (73%) in the measured order, where the mark was 75% and chance gives 50%. No other reagent or sort of surface was tested. Si(CH₃)₄, which doesn't react, lay above SiCl₄ on 5 of the 5 fluorides that have both values, where the mark was 5 of 6. No single step's measured barrier was found. RPBE has no dispersion term, so can put a state that dispersion binds, as it does a large adsorbed molecule, far too high. The methods' agreement is therefore also counted without it. A value “on a cluster” is a hybrid's on the slab, corrected to the named method on a cluster that is cut from it, and so isn't independent of that hybrid's. A search with twice the effort and another seed led DFT to a highest saddle or a product over 0.1 eV lower in 8 of 28 repeated cases (by up to 1.19 eV), and to another sort of outcome in 3. On bare oxides alone, it found a lower one in 4 of 7. "}], "members": [{"member": "CaF₂(111)", "note": "F* + Si(CH₃)₄ → CH₃* + SiF(CH₃)₃. Si goes to a bridging F of the same Ca atom. Its own record lists a doubt.", "r²SCAN+rVV10": 2.52, "HSE06-D3(BJ)": 2.56, "rev-vdW-DF2": 2.57, "RPBE": 3.07, "ωB97M-V": 2.56}, {"member": "GaF₃(01-12) at its fivefold site", "note": "F* + Si(CH₃)₄ → CH₃* + SiF(CH₃)₃. Si goes to a terminal F that isn't bonded to that Ga atom. In r²SCAN+rVV10 this path's own products lie 0.3 eV above the saddle.", "r²SCAN+rVV10": 1.55, "HSE06-D3(BJ)": 1.39, "rev-vdW-DF2": 1.24, "RPBE": 0.87, "ωB97M-V": 1.51}, {"member": "GaF₃(01-12) with one added GaF₃ unit", "note": "F* + Si(CH₃)₄ → CH₃* + SiF(CH₃)₃. Si goes to a bridging F of the same Ga atom. The path also pulls the metal atom from its site. No path was converged up to one of its minima, so a higher saddle may lie there. Its path ends far above the lowest product."}, {"member": "GaN(0001), with three F for every four top Ga atoms", "note": "F* + Si(CH₃)₄ → CH₃* + SiF(CH₃)₃. Si goes to a bridging F that isn't bonded to that Ga atom. The path starts after a move of one of the surface's F, whose barrier is unknown. In r²SCAN+rVV10 it is the leaving molecule's desorption (with any later settling of the surface), after the exchange, from the most strongly bound state that a separate search found, into which no path was calculated. Along the path alone it's 0.94 eV. Its own record lists a doubt.", "r²SCAN+rVV10": 1.42, "HSE06-D3(BJ)": 1.57, "rev-vdW-DF2": 1.15, "RPBE": 0.85, "ωB97M-V": 1.44}, {"member": "HfF₄(-111)", "note": "F* + Si(CH₃)₄ → CH₃* + SiF(CH₃)₃. Si goes to a terminal F of the same Hf atom.", "r²SCAN+rVV10": 1.37, "HSE06-D3(BJ)": 1.46, "rev-vdW-DF2": 1.41, "RPBE": 2.47, "ωB97M-V": 1.33}, {"member": "HfF₄(100)", "note": "F* + Si(CH₃)₄ → CH₃* + SiF(CH₃)₃. Si goes to a terminal F of the same Hf atom.", "r²SCAN+rVV10": 1.42, "HSE06-D3(BJ)": 1.48, "rev-vdW-DF2": 1.39, "RPBE": 2.08, "ωB97M-V": 1.37}, {"member": "HfF₄(100) with one added HfF₄ unit", "note": "No reliable value was found."}, {"member": "InF₃(01-12)", "note": "F* + Si(CH₃)₄ → CH₃* + SiF(CH₃)₃. Si goes to a bridging F of the same In atom. Its own record lists a doubt.", "r²SCAN+rVV10": 1.05, "HSE06-D3(BJ)": 0.98, "rev-vdW-DF2": 0.85, "RPBE": 1.32, "ωB97M-V": 1.03}, {"member": "LaF₃(0001)", "note": "F* + Si(CH₃)₄ → CH₃* + SiF(CH₃)₃. Si goes to a bridging F of the same La atom. A rearrangement probably hides the desorption's cost, so it may be far too low. Its own record lists a doubt.", "r²SCAN+rVV10": 2.11, "HSE06-D3(BJ)": 2.13, "rev-vdW-DF2": 2.13, "RPBE": 2.98, "ωB97M-V": 2.13}, {"member": "LiF(100)", "note": "F* + Si(CH₃)₄ → CH₃* + SiF(CH₃)₃. Si goes to a bridging F of the same Li atom. A rearrangement probably hides the desorption's cost, so it may be far too low. Its own record lists a doubt.", "r²SCAN+rVV10": 2.96, "HSE06-D3(BJ)": 2.94, "rev-vdW-DF2": 2.93, "RPBE": 3.42, "ωB97M-V": 2.93}, {"member": "MgF₂(110)", "note": "F* + Si(CH₃)₄ → CH₃* + SiF(CH₃)₃. Si goes to a bridging F that isn't bonded to that Mg atom. Once the gas had left, the ligand moved to another atom.", "r²SCAN+rVV10": 2.52, "HSE06-D3(BJ)": 2.58, "rev-vdW-DF2": 2.44, "RPBE": 2.76, "ωB97M-V": 2.53}, {"member": "ScF₃(100) at its fivefold site", "note": "F* + Si(CH₃)₄ → CH₃* + SiF(CH₃)₃. Si goes to a terminal F that isn't bonded to that Sc atom. In r²SCAN+rVV10 this path's own products lie 0.6 eV above the saddle. Its path ends far above the lowest product."}, {"member": "ScF₃(100) at its sixfold site", "note": "F* + Si(CH₃)₄ → CH₃* + SiF(CH₃)₃. Si goes to a terminal F of the same Sc atom. In r²SCAN+rVV10 this path's own products lie 0.2 eV above the saddle. It runs up to products 0.2 eV above their lowest form.", "r²SCAN+rVV10": 2.04, "HSE06-D3(BJ)": 2.19, "rev-vdW-DF2": 1.95, "RPBE": 2.4, "ωB97M-V": 2.01}, {"member": "SnF₄(001)", "note": "F* + Si(CH₃)₄ → CH₃* + SiF(CH₃)₃. Si goes to a terminal F of the same Sn atom. No path was found."}, {"member": "SrF₂(111)", "note": "F* + Si(CH₃)₄ → CH₃* + SiF(CH₃)₃. Si goes to a bridging F of the same Sr atom.", "r²SCAN+rVV10": 2.51, "HSE06-D3(BJ)": 2.49, "rev-vdW-DF2": 2.55, "RPBE": 3.14, "ωB97M-V": 2.53}, {"member": "YF₃(010)", "note": "F* + Si(CH₃)₄ → CH₃* + SiF(CH₃)₃. Si goes to a bridging F of the same Y atom.", "r²SCAN+rVV10": 2.25, "HSE06-D3(BJ)": 2.29, "rev-vdW-DF2": 2.26, "RPBE": 3.12, "ωB97M-V": 2.26}, {"member": "ZnF₂(110)", "note": "F* + Si(CH₃)₄ → CH₃* + SiF(CH₃)₃. Si goes to a bridging F that isn't bonded to that Zn atom.", "r²SCAN+rVV10": 1.79, "HSE06-D3(BJ)": 1.87, "rev-vdW-DF2": 1.6, "RPBE": 2.02, "ωB97M-V": 1.75}, {"member": "amorphous AlF₃", "note": "F* + Si(CH₃)₄ → CH₃* + SiF(CH₃)₃. Si goes to a terminal F of the same Al atom. Its own record lists a doubt.", "r²SCAN+rVV10": 1.95, "HSE06-D3(BJ)": 2.04, "rev-vdW-DF2": 1.86, "RPBE": 2.07, "ωB97M-V": 1.92}, {"member": "amorphous AlOF", "note": "F* + Si(CH₃)₄ → CH₃* + SiF(CH₃)₃. Si goes to a bridging F of the same Al atom. Once the gas had left, the ligand moved to another atom. Its starting surface lies 0.2 eV above its lowest form. Its own record lists a doubt.", "r²SCAN+rVV10": 2.04, "HSE06-D3(BJ)": 2.11, "rev-vdW-DF2": 1.98, "RPBE": 2.64, "ωB97M-V": 1.98}, {"member": "amorphous Al₂O₃ with 7.2 F per nm²", "note": "F* + Si(CH₃)₄ → CH₃* + SiF(CH₃)₃. Si goes to a bridging F that isn't bonded to that Al atom. No path was converged up to one of its minima, so a higher saddle may lie there. It's on the prepared surface, which can rebuild to a lower form. Its own record lists a doubt.", "r²SCAN+rVV10": 1.44, "HSE06-D3(BJ)": 1.44, "rev-vdW-DF2": 1.31, "RPBE": 1.77, "ωB97M-V": 1.44}, {"member": "amorphous GaF₃", "note": "F* + Si(CH₃)₄ → CH₃* + SiF(CH₃)₃. Si goes to a terminal F that isn't bonded to that Ga atom. Its path ends far above the lowest product."}, {"member": "amorphous HfF₄", "note": "F* + Si(CH₃)₄ → CH₃* + SiF(CH₃)₃. Si goes to a terminal F of the same Hf atom. Its own record lists a doubt. It counts from the gas bound at another site.", "r²SCAN+rVV10": 1.32, "HSE06-D3(BJ)": 1.39, "rev-vdW-DF2": 1.31, "RPBE": 1.96, "ωB97M-V": 1.33}, {"member": "amorphous HfOF₂", "note": "F* + Si(CH₃)₄ → CH₃* + SiF(CH₃)₃. Si goes to a terminal F of the same Hf atom. No path was converged up to one of its minima, so a higher saddle may lie there. Its starting surface lies 0.2 eV above its lowest form. Its own record lists a doubt. It counts from the gas bound at another site.", "r²SCAN+rVV10": 2.04, "HSE06-D3(BJ)": 2.12, "rev-vdW-DF2": 1.96, "RPBE": 2.31, "ωB97M-V": 2.03}, {"member": "amorphous HfO₂ with 6.7 F per nm²", "note": "F* + Si(CH₃)₄ → CH₃* + SiF(CH₃)₃. Si goes to a terminal F of the same Hf atom. The whole face can rebuild to a lower form. Its starting surface lies 0.2 eV above its lowest form. Its own record lists a doubt.", "r²SCAN+rVV10": 1.95, "HSE06-D3(BJ)": 2.16, "rev-vdW-DF2": 1.96, "RPBE": 2.35, "ωB97M-V": 1.95}, {"member": "amorphous SiO₂ with 4.1 F per nm²", "note": "F* + Si(CH₃)₄ → CH₃* + SiF(CH₃)₃. Si goes to a terminal F of the same Si atom. It's on the prepared surface, which can rebuild to a lower form. Its own record lists a doubt.", "r²SCAN+rVV10": 2.6, "CCSD(T) on a cluster": 2.85, "HSE06-D3(BJ)": 2.69, "rev-vdW-DF2": 2.53, "RPBE": 3.04, "ωB97M-V": 2.61}, {"member": "amorphous ZrF₄", "note": "F* + Si(CH₃)₄ → CH₃* + SiF(CH₃)₃. Si goes to a terminal F of the same Zr atom. Its own record lists a doubt.", "r²SCAN+rVV10": 1.56, "HSE06-D3(BJ)": 1.72, "rev-vdW-DF2": 1.64, "RPBE": 2.35, "ωB97M-V": 1.57}, {"member": "fluorinated anatase TiO₂(101), with 10.3 F per nm²", "note": "F* + Si(CH₃)₄ → CH₃* + SiF(CH₃)₃. Si goes to a terminal F of the same Ti atom.", "r²SCAN+rVV10": 1.99, "HSE06-D3(BJ)": 2.07, "rev-vdW-DF2": 2.0, "RPBE": 2.78}, {"member": "fluorinated bixbyite In₂O₃(111), with 3.4 F per nm²", "note": "F* + Si(CH₃)₄ → CH₃* + SiF(CH₃)₃. Si goes to a bridging F of the same In atom. Its own record lists a doubt. It counts from the gas bound at another site.", "r²SCAN+rVV10": 1.95, "HSE06-D3(BJ)": 1.96, "rev-vdW-DF2": 1.79, "RPBE": 2.4, "ωB97M-V": 1.89}, {"member": "fluorinated bixbyite Y₂O₃(111), with 3.1 F per nm²", "note": "F* + Si(CH₃)₄ → CH₃* + SiF(CH₃)₃. Si goes to a bridging F of the same Y atom. Its own record lists a doubt. It counts from the gas bound at another site.", "r²SCAN+rVV10": 3.05, "HSE06-D3(BJ)": 3.14, "rev-vdW-DF2": 3.08, "RPBE": 3.56, "ωB97M-V": 3.13}, {"member": "fluorinated monoclinic HfO₂(-111), with 18.3 F per nm²", "note": "F* + Si(CH₃)₄ → CH₃* + SiF(CH₃)₃. Si goes to a terminal F that isn't bonded to that Hf atom. The path starts after a move of one of the surface's F, whose barrier is unknown. In r²SCAN+rVV10 this path's own products lie 0.3 eV above the saddle. It's on the prepared surface, which can rebuild to a lower form. Its path ends far above the lowest product."}, {"member": "fluorinated monoclinic ZrO₂(-111), with 18.0 F per nm²", "note": "F* + Si(CH₃)₄ → CH₃* + SiF(CH₃)₃. Si goes to a terminal F that isn't bonded to that Zr atom. The path starts after a move of one of the surface's F, whose barrier is unknown. In r²SCAN+rVV10 this path's own products lie 0.2 eV above the saddle. It's on the prepared surface, which can rebuild to a lower form. Its path ends far above the lowest product."}, {"member": "fluorinated rutile SnO₂(110), with 9.3 F per nm²", "note": "F* + Si(CH₃)₄ → CH₃* + SiF(CH₃)₃. Si goes to a terminal F that isn't bonded to that Sn atom. The path starts after a move of one of the surface's F, whose barrier is unknown. No path was converged up to one of its minima, so a higher saddle may lie there. Its path ends far above the lowest product."}, {"member": "fluorinated α-Al₂O₃(0001), with 10.2 F per nm²", "note": "F* + Si(CH₃)₄ → CH₃* + SiF(CH₃)₃. Si goes to a terminal F of the same Al atom. No path was converged up to one of its minima, so a higher saddle may lie there. It's on the prepared surface, which can rebuild to a lower form. Its own record lists a doubt.", "r²SCAN+rVV10": 1.03, "HSE06-D3(BJ)": 1.04, "rev-vdW-DF2": 1.0, "RPBE": 1.75, "ωB97M-V": 1.0}, {"member": "fluorinated α-Al₂O₃(0001), with 15.3 F per nm²", "note": "F* + Si(CH₃)₄ → CH₃* + SiF(CH₃)₃. Si goes to a bridging F of the same Al atom. The path also pulls the metal atom from its site. Its path ends far above the lowest product."}, {"member": "fluorinated β-Ga₂O₃(010), with 11.6 F per nm²", "note": "F* + Si(CH₃)₄ → CH₃* + SiF(CH₃)₃. Si goes to a terminal F that isn't bonded to that Ga atom. In r²SCAN+rVV10 this path's own products lie 0.2 eV above the saddle. It's on the prepared surface, which can rebuild to a lower form. Its path ends far above the lowest product."}, {"member": "α-AlF₃(01-12) at its fivefold site", "note": "F* + Si(CH₃)₄ → CH₃* + SiF(CH₃)₃. Si goes to a terminal F that isn't bonded to that Al atom. In r²SCAN+rVV10 this path's own products lie 0.9 eV above the saddle.", "r²SCAN+rVV10": 2.14, "HSE06-D3(BJ)": 2.1, "rev-vdW-DF2": 1.88, "RPBE": 1.45, "ωB97M-V": 2.04}, {"member": "α-AlF₃(01-12) at its sixfold site", "note": "F* + Si(CH₃)₄ → CH₃* + SiF(CH₃)₃. Si goes to a bridging F of the same Al atom. In r²SCAN+rVV10 this path's own products lie 0.2 eV above the saddle. DFT also followed a path whose top lies 1.29 eV lower. In r²SCAN+rVV10 another proposed path, which wasn't followed, has a saddle 0.4 eV lower. Its path ends far above the lowest product."}, {"member": "α-AlF₃(01-12) with one added AlF₃ unit", "note": "F* + Si(CH₃)₄ → CH₃* + SiF(CH₃)₃. Si goes to a bridging F of the same Al atom. No path was converged up to one of its minima, so a higher saddle may lie there. Its path ends far above the lowest product."}, {"member": "α-AlF₃(11-20)", "note": "F* + Si(CH₃)₄ → CH₃* + SiF(CH₃)₃. Si goes to a terminal F of the same Al atom. In r²SCAN+rVV10 it is the leaving molecule's desorption (with any later settling of the surface), after the exchange, from the most strongly bound state that a separate search found, into which no path was calculated. Along the path alone it's 1.09 eV.", "r²SCAN+rVV10": 1.5, "HSE06-D3(BJ)": 1.43, "rev-vdW-DF2": 1.29, "RPBE": 1.64, "ωB97M-V": 1.48}, {"member": "α-cristobalite SiO₂(101) with 4.9 F per nm²", "note": "F* + Si(CH₃)₄ → CH₃* + SiF(CH₃)₃. Si goes to a terminal F of the same Si atom.", "r²SCAN+rVV10": 2.52, "CCSD(T) on a cluster": 2.76, "HSE06-D3(BJ)": 2.58, "rev-vdW-DF2": 2.45, "RPBE": 3.16, "ωB97M-V": 2.51}, {"member": "β-PbF₂(111)", "note": "F* + Si(CH₃)₄ → CH₃* + SiF(CH₃)₃. Si goes to a bridging F of the same Pb atom. With a first anionic ligand this site rebuilds locally, which in three cases gained only 0.1 to 0.2 eV in r²SCAN+rVV10. The other methods probably differ mostly over that, and not over the exchange. The vacancy rebuilds likewise. It's on the prepared surface, which can rebuild to a lower form. Its own record lists a doubt. ", "r²SCAN+rVV10": 1.59, "HSE06-D3(BJ)": 1.9, "rev-vdW-DF2": 2.05, "ωB97M-V": 1.64}, {"member": "β-Si₃N₄(0001) with 6.0 F and 6.0 NH per nm²", "note": "F* + Si(CH₃)₄ → CH₃* + SiF(CH₃)₃. Si goes to a terminal F of the same Si atom. Its own record lists a doubt.", "r²SCAN+rVV10": 3.46, "CCSD(T) on a cluster": 3.62, "HSE06-D3(BJ)": 3.52, "rev-vdW-DF2": 3.32, "RPBE": 4.18, "ωB97M-V": 3.44}, {"member": "β-ZrF₄(-111)", "note": "F* + Si(CH₃)₄ → CH₃* + SiF(CH₃)₃. Si goes to a terminal F of the same Zr atom.", "r²SCAN+rVV10": 1.86, "HSE06-D3(BJ)": 1.98, "rev-vdW-DF2": 1.89, "RPBE": 2.46, "ωB97M-V": 1.89}, {"member": "β-ZrF₄(100)", "note": "F* + Si(CH₃)₄ → CH₃* + SiF(CH₃)₃. Si goes to a terminal F of the same Zr atom. Its own record lists a doubt.", "r²SCAN+rVV10": 1.51, "HSE06-D3(BJ)": 1.56, "rev-vdW-DF2": 1.49, "RPBE": 2.21, "ωB97M-V": 1.48}, {"member": "β-ZrF₄(100) with one added ZrF₄ unit", "note": "F* + Si(CH₃)₄ → CH₃* + SiF(CH₃)₃. Si goes to a terminal F of the same Zr atom. Its starting surface lies 0.1 eV above its lowest form. Its own record lists a doubt. It counts from the gas bound at another site.", "r²SCAN+rVV10": 1.63, "HSE06-D3(BJ)": 1.64, "rev-vdW-DF2": 1.54, "RPBE": 2.1, "ωB97M-V": 1.62}]}, {"quantity": "the saddle's energy from the gas, in eV", "methods_and_checks": [{"for": ["CaF₂(111)", "GaF₃(01-12) at its fivefold site", "GaF₃(01-12) with one added GaF₃ unit", "GaN(0001), with three F for every four top Ga atoms", "HfF₄(-111)", "HfF₄(100)", "HfF₄(100) with one added HfF₄ unit", "InF₃(01-12)", "LaF₃(0001)", "LiF(100)", "MgF₂(110)", "ScF₃(100) at its fivefold site", "ScF₃(100) at its sixfold site", "SnF₄(001)", "SrF₂(111)", "YF₃(010)", "ZnF₂(110)", "amorphous AlF₃", "amorphous AlOF", "amorphous Al₂O₃ with 7.2 F per nm²", "amorphous GaF₃", "amorphous HfF₄", "amorphous HfOF₂", "amorphous HfO₂ with 6.7 F per nm²", "amorphous ZrF₄", "fluorinated anatase TiO₂(101), with 10.3 F per nm²", "fluorinated bixbyite In₂O₃(111), with 3.4 F per nm²", "fluorinated bixbyite Y₂O₃(111), with 3.1 F per nm²", "fluorinated monoclinic HfO₂(-111), with 18.3 F per nm²", "fluorinated monoclinic ZrO₂(-111), with 18.0 F per nm²", "fluorinated rutile SnO₂(110), with 9.3 F per nm²", "fluorinated α-Al₂O₃(0001), with 10.2 F per nm²", "fluorinated α-Al₂O₃(0001), with 15.3 F per nm²", "fluorinated β-Ga₂O₃(010), with 11.6 F per nm²", "α-AlF₃(01-12) at its fivefold site", "α-AlF₃(01-12) at its sixfold site", "α-AlF₃(01-12) with one added AlF₃ unit", "α-AlF₃(11-20)", "β-PbF₂(111)", "β-ZrF₄(-111)", "β-ZrF₄(100)", "β-ZrF₄(100) with one added ZrF₄ unit"], "about": "A model of a step in thermal atomic layer etching. Materials and reagents are varied systematically, so this pair needn't be a known or workable etch. A star marks what is bound to the surface. Each gas is the one written molecule, though some would condense or form dimers, as those of Al and Ga do strongly. Plane-wave PAW DFT on slabs in the DFT code, with no zero-point terms. A learned potential proposed the structures, r²SCAN+rVV10 converged them, and any other method is a single point on those. This sort missed our check against the temperatures at which chlorosilanes begin to exchange Cl for F on fluoride powders, which tests only an order. Over 14 cases, the path's highest point over the free reagent in r²SCAN+rVV10 put 16 of 22 like pairs (73%) in the measured order, where the mark was 75% and chance gives 50%. No other reagent or sort of surface was tested. Si(CH₃)₄, which doesn't react, lay above SiCl₄ on 5 of the 5 fluorides that have both values, where the mark was 5 of 6. No single step's measured barrier was found. RPBE has no dispersion term, so can put a state that dispersion binds, as it does a large adsorbed molecule, far too high. The methods' agreement is therefore also counted without it. A search with twice the effort and another seed led DFT to a highest saddle or a product over 0.1 eV lower in 8 of 28 repeated cases (by up to 1.19 eV), and to another sort of outcome in 3. On bare oxides alone, it found a lower one in 4 of 7. "}, {"for": ["amorphous SiO₂ with 4.1 F per nm²", "α-cristobalite SiO₂(101) with 4.9 F per nm²", "β-Si₃N₄(0001) with 6.0 F and 6.0 NH per nm²"], "about": "A model of a step in thermal atomic layer etching. Materials and reagents are varied systematically, so this pair needn't be a known or workable etch. A star marks what is bound to the surface. Each gas is the one written molecule, though some would condense or form dimers, as those of Al and Ga do strongly. Plane-wave PAW DFT on slabs in the DFT code, with no zero-point terms. A learned potential proposed the structures, r²SCAN+rVV10 converged them, and any other method is a single point on those. This sort missed our check against the temperatures at which chlorosilanes begin to exchange Cl for F on fluoride powders, which tests only an order. Over 14 cases, the path's highest point over the free reagent in r²SCAN+rVV10 put 16 of 22 like pairs (73%) in the measured order, where the mark was 75% and chance gives 50%. No other reagent or sort of surface was tested. Si(CH₃)₄, which doesn't react, lay above SiCl₄ on 5 of the 5 fluorides that have both values, where the mark was 5 of 6. No single step's measured barrier was found. RPBE has no dispersion term, so can put a state that dispersion binds, as it does a large adsorbed molecule, far too high. The methods' agreement is therefore also counted without it. A value “on a cluster” is a hybrid's on the slab, corrected to the named method on a cluster that is cut from it, and so isn't independent of that hybrid's. A search with twice the effort and another seed led DFT to a highest saddle or a product over 0.1 eV lower in 8 of 28 repeated cases (by up to 1.19 eV), and to another sort of outcome in 3. On bare oxides alone, it found a lower one in 4 of 7. "}], "members": [{"member": "CaF₂(111)", "note": "F* + Si(CH₃)₄ → CH₃* + SiF(CH₃)₃. Si goes to a bridging F of the same Ca atom. Its own record lists a doubt.", "r²SCAN+rVV10": 2.17, "HSE06-D3(BJ)": 2.09, "rev-vdW-DF2": 2.3, "RPBE": 3.07, "ωB97M-V": 2.23}, {"member": "GaF₃(01-12) at its fivefold site", "note": "F* + Si(CH₃)₄ → CH₃* + SiF(CH₃)₃. Si goes to a terminal F that isn't bonded to that Ga atom. In r²SCAN+rVV10 this path's own products lie 0.3 eV above the saddle.", "r²SCAN+rVV10": -0.34, "HSE06-D3(BJ)": -0.18, "rev-vdW-DF2": -0.22, "RPBE": 0.87, "ωB97M-V": -0.36}, {"member": "GaF₃(01-12) with one added GaF₃ unit", "note": "F* + Si(CH₃)₄ → CH₃* + SiF(CH₃)₃. Si goes to a bridging F of the same Ga atom. The path also pulls the metal atom from its site. No path was converged up to one of its minima, so a higher saddle may lie there. Its path's highest saddle is another motion's."}, {"member": "GaN(0001), with three F for every four top Ga atoms", "note": "F* + Si(CH₃)₄ → CH₃* + SiF(CH₃)₃. Si goes to a bridging F that isn't bonded to that Ga atom. The path starts after a move of one of the surface's F, whose barrier is unknown. Its own record lists a doubt.", "r²SCAN+rVV10": -0.52, "HSE06-D3(BJ)": -0.83, "rev-vdW-DF2": -0.27, "RPBE": 0.85, "ωB97M-V": -0.52}, {"member": "HfF₄(-111)", "note": "F* + Si(CH₃)₄ → CH₃* + SiF(CH₃)₃. Si goes to a terminal F of the same Hf atom.", "r²SCAN+rVV10": 0.87, "HSE06-D3(BJ)": 0.99, "rev-vdW-DF2": 1.12, "RPBE": 2.47, "ωB97M-V": 0.87}, {"member": "HfF₄(100)", "note": "F* + Si(CH₃)₄ → CH₃* + SiF(CH₃)₃. Si goes to a terminal F of the same Hf atom.", "r²SCAN+rVV10": 0.83, "HSE06-D3(BJ)": 0.91, "rev-vdW-DF2": 1.0, "RPBE": 2.08, "ωB97M-V": 0.79}, {"member": "HfF₄(100) with one added HfF₄ unit", "note": "F* + Si(CH₃)₄ → CH₃* + SiF(CH₃)₃. Si goes to a terminal F of the same Hf atom. Its starting surface lies 0.1 eV above its lowest form. Its own record lists a doubt.", "r²SCAN+rVV10": 1.01, "HSE06-D3(BJ)": 1.09, "rev-vdW-DF2": 1.15, "RPBE": 1.94, "ωB97M-V": 1.0}, {"member": "InF₃(01-12)", "note": "F* + Si(CH₃)₄ → CH₃* + SiF(CH₃)₃. Si goes to a bridging F of the same In atom. Its own record lists a doubt.", "r²SCAN+rVV10": 0.43, "HSE06-D3(BJ)": 0.45, "rev-vdW-DF2": 0.42, "RPBE": 1.32, "ωB97M-V": 0.48}, {"member": "LaF₃(0001)", "note": "F* + Si(CH₃)₄ → CH₃* + SiF(CH₃)₃. Si goes to a bridging F of the same La atom. Its own record lists a doubt.", "r²SCAN+rVV10": 1.58, "HSE06-D3(BJ)": 1.53, "rev-vdW-DF2": 1.76, "RPBE": 2.98, "ωB97M-V": 1.58}, {"member": "LiF(100)", "note": "F* + Si(CH₃)₄ → CH₃* + SiF(CH₃)₃. Si goes to a bridging F of the same Li atom. Its own record lists a doubt.", "r²SCAN+rVV10": 2.64, "HSE06-D3(BJ)": 2.42, "rev-vdW-DF2": 2.69, "RPBE": 3.42, "ωB97M-V": 2.62}, {"member": "MgF₂(110)", "note": "F* + Si(CH₃)₄ → CH₃* + SiF(CH₃)₃. Si goes to a bridging F that isn't bonded to that Mg atom. Once the gas had left, the ligand moved to another atom.", "r²SCAN+rVV10": 1.58, "HSE06-D3(BJ)": 1.6, "rev-vdW-DF2": 1.7, "RPBE": 2.76, "ωB97M-V": 1.62}, {"member": "ScF₃(100) at its fivefold site", "note": "F* + Si(CH₃)₄ → CH₃* + SiF(CH₃)₃. Si goes to a terminal F that isn't bonded to that Sc atom. In r²SCAN+rVV10 this path's own products lie 0.6 eV above the saddle. Its own record lists a doubt.", "r²SCAN+rVV10": 0.97, "HSE06-D3(BJ)": 1.09, "rev-vdW-DF2": 1.2, "RPBE": 2.3, "ωB97M-V": 0.98}, {"member": "ScF₃(100) at its sixfold site", "note": "F* + Si(CH₃)₄ → CH₃* + SiF(CH₃)₃. Si goes to a terminal F of the same Sc atom. In r²SCAN+rVV10 this path's own products lie 0.2 eV above the saddle.", "r²SCAN+rVV10": 0.99, "HSE06-D3(BJ)": 1.11, "rev-vdW-DF2": 1.22, "RPBE": 2.3, "ωB97M-V": 0.99}, {"member": "SnF₄(001)", "note": "F* + Si(CH₃)₄ → CH₃* + SiF(CH₃)₃. Si goes to a terminal F of the same Sn atom. No path was found."}, {"member": "SrF₂(111)", "note": "F* + Si(CH₃)₄ → CH₃* + SiF(CH₃)₃. Si goes to a bridging F of the same Sr atom.", "r²SCAN+rVV10": 2.14, "HSE06-D3(BJ)": 1.99, "rev-vdW-DF2": 2.26, "RPBE": 3.14, "ωB97M-V": 2.16}, {"member": "YF₃(010)", "note": "F* + Si(CH₃)₄ → CH₃* + SiF(CH₃)₃. Si goes to a bridging F of the same Y atom.", "r²SCAN+rVV10": 1.81, "HSE06-D3(BJ)": 1.8, "rev-vdW-DF2": 1.96, "RPBE": 3.12, "ωB97M-V": 1.81}, {"member": "ZnF₂(110)", "note": "F* + Si(CH₃)₄ → CH₃* + SiF(CH₃)₃. Si goes to a bridging F that isn't bonded to that Zn atom.", "r²SCAN+rVV10": 0.78, "HSE06-D3(BJ)": 0.97, "rev-vdW-DF2": 0.86, "RPBE": 2.02, "ωB97M-V": 0.84}, {"member": "amorphous AlF₃", "note": "F* + Si(CH₃)₄ → CH₃* + SiF(CH₃)₃. Si goes to a terminal F of the same Al atom. Its own record lists a doubt.", "r²SCAN+rVV10": 1.25, "HSE06-D3(BJ)": 1.33, "rev-vdW-DF2": 1.3, "RPBE": 2.07, "ωB97M-V": 1.25}, {"member": "amorphous AlOF", "note": "F* + Si(CH₃)₄ → CH₃* + SiF(CH₃)₃. Si goes to a bridging F of the same Al atom. Once the gas had left, the ligand moved to another atom. Its starting surface lies 0.2 eV above its lowest form. Its own record lists a doubt.", "r²SCAN+rVV10": 1.42, "HSE06-D3(BJ)": 1.42, "rev-vdW-DF2": 1.5, "RPBE": 2.64, "ωB97M-V": 1.36}, {"member": "amorphous Al₂O₃ with 7.2 F per nm²", "note": "F* + Si(CH₃)₄ → CH₃* + SiF(CH₃)₃. Si goes to a bridging F that isn't bonded to that Al atom. No path was converged up to one of its minima, so a higher saddle may lie there. It's on the prepared surface, which can rebuild to a lower form. Its own record lists a doubt.", "r²SCAN+rVV10": 0.92, "HSE06-D3(BJ)": 0.88, "rev-vdW-DF2": 0.9, "RPBE": 1.77, "ωB97M-V": 0.89}, {"member": "amorphous GaF₃", "note": "F* + Si(CH₃)₄ → CH₃* + SiF(CH₃)₃. Si goes to a terminal F that isn't bonded to that Ga atom. Its path ends far above the lowest product."}, {"member": "amorphous HfF₄", "note": "F* + Si(CH₃)₄ → CH₃* + SiF(CH₃)₃. Si goes to a terminal F of the same Hf atom. Its own record lists a doubt.", "r²SCAN+rVV10": 0.79, "HSE06-D3(BJ)": 0.85, "rev-vdW-DF2": 0.94, "RPBE": 1.96, "ωB97M-V": 0.8}, {"member": "amorphous HfOF₂", "note": "F* + Si(CH₃)₄ → CH₃* + SiF(CH₃)₃. Si goes to a terminal F of the same Hf atom. No path was converged up to one of its minima, so a higher saddle may lie there. Its starting surface lies 0.2 eV above its lowest form. Its own record lists a doubt.", "r²SCAN+rVV10": 1.21, "HSE06-D3(BJ)": 1.26, "rev-vdW-DF2": 1.34, "RPBE": 2.31, "ωB97M-V": 1.17}, {"member": "amorphous HfO₂ with 6.7 F per nm²", "note": "F* + Si(CH₃)₄ → CH₃* + SiF(CH₃)₃. Si goes to a terminal F of the same Hf atom. The whole face can rebuild to a lower form. Its starting surface lies 0.2 eV above its lowest form. Its own record lists a doubt.", "r²SCAN+rVV10": 1.28, "HSE06-D3(BJ)": 1.33, "rev-vdW-DF2": 1.44, "RPBE": 2.35, "ωB97M-V": 1.24}, {"member": "amorphous SiO₂ with 4.1 F per nm²", "note": "F* + Si(CH₃)₄ → CH₃* + SiF(CH₃)₃. Si goes to a terminal F of the same Si atom. It's on the prepared surface, which can rebuild to a lower form. Its own record lists a doubt.", "r²SCAN+rVV10": 2.12, "CCSD(T) on a cluster": 2.34, "HSE06-D3(BJ)": 2.13, "rev-vdW-DF2": 2.12, "RPBE": 3.04, "ωB97M-V": 2.09}, {"member": "amorphous ZrF₄", "note": "F* + Si(CH₃)₄ → CH₃* + SiF(CH₃)₃. Si goes to a terminal F of the same Zr atom. Its own record lists a doubt.", "r²SCAN+rVV10": 1.08, "HSE06-D3(BJ)": 1.18, "rev-vdW-DF2": 1.26, "RPBE": 2.35, "ωB97M-V": 1.08}, {"member": "fluorinated anatase TiO₂(101), with 10.3 F per nm²", "note": "F* + Si(CH₃)₄ → CH₃* + SiF(CH₃)₃. Si goes to a terminal F of the same Ti atom.", "r²SCAN+rVV10": 1.63, "HSE06-D3(BJ)": 1.62, "rev-vdW-DF2": 1.71, "RPBE": 2.78}, {"member": "fluorinated bixbyite In₂O₃(111), with 3.4 F per nm²", "note": "F* + Si(CH₃)₄ → CH₃* + SiF(CH₃)₃. Si goes to a bridging F of the same In atom. Its own record lists a doubt.", "r²SCAN+rVV10": 1.25, "HSE06-D3(BJ)": 1.18, "rev-vdW-DF2": 1.28, "RPBE": 2.4, "ωB97M-V": 1.19}, {"member": "fluorinated bixbyite Y₂O₃(111), with 3.1 F per nm²", "note": "F* + Si(CH₃)₄ → CH₃* + SiF(CH₃)₃. Si goes to a bridging F of the same Y atom. Its own record lists a doubt.", "r²SCAN+rVV10": 2.36, "HSE06-D3(BJ)": 2.24, "rev-vdW-DF2": 2.5, "RPBE": 3.56, "ωB97M-V": 2.42}, {"member": "fluorinated monoclinic HfO₂(-111), with 18.3 F per nm²", "note": "F* + Si(CH₃)₄ → CH₃* + SiF(CH₃)₃. Si goes to a terminal F that isn't bonded to that Hf atom. The path starts after a move of one of the surface's F, whose barrier is unknown. In r²SCAN+rVV10 this path's own products lie 0.3 eV above the saddle. It's on the prepared surface, which can rebuild to a lower form. Its own record lists a doubt.", "r²SCAN+rVV10": 1.18, "HSE06-D3(BJ)": 1.1, "rev-vdW-DF2": 1.36, "RPBE": 2.92, "ωB97M-V": 1.03}, {"member": "fluorinated monoclinic ZrO₂(-111), with 18.0 F per nm²", "note": "F* + Si(CH₃)₄ → CH₃* + SiF(CH₃)₃. Si goes to a terminal F that isn't bonded to that Zr atom. The path starts after a move of one of the surface's F, whose barrier is unknown. In r²SCAN+rVV10 this path's own products lie 0.2 eV above the saddle. It's on the prepared surface, which can rebuild to a lower form. Its own record lists a doubt.", "r²SCAN+rVV10": 1.19, "HSE06-D3(BJ)": 1.08, "rev-vdW-DF2": 1.32, "RPBE": 2.87, "ωB97M-V": 1.06}, {"member": "fluorinated rutile SnO₂(110), with 9.3 F per nm²", "note": "F* + Si(CH₃)₄ → CH₃* + SiF(CH₃)₃. Si goes to a terminal F that isn't bonded to that Sn atom. The path starts after a move of one of the surface's F, whose barrier is unknown. No path was converged up to one of its minima, so a higher saddle may lie there. Its path ends far above the lowest product."}, {"member": "fluorinated α-Al₂O₃(0001), with 10.2 F per nm²", "note": "F* + Si(CH₃)₄ → CH₃* + SiF(CH₃)₃. Si goes to a terminal F of the same Al atom. No path was converged up to one of its minima, so a higher saddle may lie there. It's on the prepared surface, which can rebuild to a lower form. Its own record lists a doubt.", "r²SCAN+rVV10": 0.68, "HSE06-D3(BJ)": 0.69, "rev-vdW-DF2": 0.78, "RPBE": 1.75, "ωB97M-V": 0.64}, {"member": "fluorinated α-Al₂O₃(0001), with 15.3 F per nm²", "note": "F* + Si(CH₃)₄ → CH₃* + SiF(CH₃)₃. Si goes to a bridging F of the same Al atom. The path also pulls the metal atom from its site. Its path ends far above the lowest product."}, {"member": "fluorinated β-Ga₂O₃(010), with 11.6 F per nm²", "note": "F* + Si(CH₃)₄ → CH₃* + SiF(CH₃)₃. Si goes to a terminal F that isn't bonded to that Ga atom. In r²SCAN+rVV10 this path's own products lie 0.2 eV above the saddle. It's on the prepared surface, which can rebuild to a lower form. Its own record lists a doubt.", "r²SCAN+rVV10": -0.19, "HSE06-D3(BJ)": -0.16, "rev-vdW-DF2": -0.08, "RPBE": 0.92, "ωB97M-V": -0.19}, {"member": "α-AlF₃(01-12) at its fivefold site", "note": "F* + Si(CH₃)₄ → CH₃* + SiF(CH₃)₃. Si goes to a terminal F that isn't bonded to that Al atom. In r²SCAN+rVV10 this path's own products lie 0.9 eV above the saddle.", "r²SCAN+rVV10": 0.33, "HSE06-D3(BJ)": 0.43, "rev-vdW-DF2": 0.44, "RPBE": 1.45, "ωB97M-V": 0.31}, {"member": "α-AlF₃(01-12) at its sixfold site", "note": "F* + Si(CH₃)₄ → CH₃* + SiF(CH₃)₃. Si goes to a bridging F of the same Al atom. In r²SCAN+rVV10 this path's own products lie 0.2 eV above the saddle. DFT also followed a path whose top lies 1.29 eV lower. In r²SCAN+rVV10 another proposed path, which wasn't followed, has a saddle 0.4 eV lower. Its path ends far above the lowest product."}, {"member": "α-AlF₃(01-12) with one added AlF₃ unit", "note": "F* + Si(CH₃)₄ → CH₃* + SiF(CH₃)₃. Si goes to a bridging F of the same Al atom. No path was converged up to one of its minima, so a higher saddle may lie there. Its own record lists a doubt.", "r²SCAN+rVV10": 0.65, "HSE06-D3(BJ)": 0.67, "rev-vdW-DF2": 0.6, "RPBE": 1.47, "ωB97M-V": 0.59}, {"member": "α-AlF₃(11-20)", "note": "F* + Si(CH₃)₄ → CH₃* + SiF(CH₃)₃. Si goes to a terminal F of the same Al atom.", "r²SCAN+rVV10": 0.4, "HSE06-D3(BJ)": 0.51, "rev-vdW-DF2": 0.56, "RPBE": 1.64, "ωB97M-V": 0.43}, {"member": "α-cristobalite SiO₂(101) with 4.9 F per nm²", "note": "F* + Si(CH₃)₄ → CH₃* + SiF(CH₃)₃. Si goes to a terminal F of the same Si atom.", "r²SCAN+rVV10": 2.17, "CCSD(T) on a cluster": 2.4, "HSE06-D3(BJ)": 2.19, "rev-vdW-DF2": 2.16, "RPBE": 3.16, "ωB97M-V": 2.14}, {"member": "β-PbF₂(111)", "note": "F* + Si(CH₃)₄ → CH₃* + SiF(CH₃)₃. Si goes to a bridging F of the same Pb atom. With a first anionic ligand this site rebuilds locally, which in three cases gained only 0.1 to 0.2 eV in r²SCAN+rVV10. The other methods probably differ mostly over that, and not over the exchange. The vacancy rebuilds likewise. It's on the prepared surface, which can rebuild to a lower form. Its own record lists a doubt. ", "r²SCAN+rVV10": 1.16, "HSE06-D3(BJ)": 1.43, "rev-vdW-DF2": 1.79, "ωB97M-V": 1.21}, {"member": "β-Si₃N₄(0001) with 6.0 F and 6.0 NH per nm²", "note": "F* + Si(CH₃)₄ → CH₃* + SiF(CH₃)₃. Si goes to a terminal F of the same Si atom. Its own record lists a doubt.", "r²SCAN+rVV10": 3.09, "CCSD(T) on a cluster": 3.21, "HSE06-D3(BJ)": 3.09, "rev-vdW-DF2": 3.01, "RPBE": 4.18, "ωB97M-V": 3.03}, {"member": "β-ZrF₄(-111)", "note": "F* + Si(CH₃)₄ → CH₃* + SiF(CH₃)₃. Si goes to a terminal F of the same Zr atom.", "r²SCAN+rVV10": 1.36, "HSE06-D3(BJ)": 1.43, "rev-vdW-DF2": 1.5, "RPBE": 2.46, "ωB97M-V": 1.38}, {"member": "β-ZrF₄(100)", "note": "F* + Si(CH₃)₄ → CH₃* + SiF(CH₃)₃. Si goes to a terminal F of the same Zr atom. Its own record lists a doubt.", "r²SCAN+rVV10": 0.97, "HSE06-D3(BJ)": 1.03, "rev-vdW-DF2": 1.13, "RPBE": 2.21, "ωB97M-V": 0.95}, {"member": "β-ZrF₄(100) with one added ZrF₄ unit", "note": "F* + Si(CH₃)₄ → CH₃* + SiF(CH₃)₃. Si goes to a terminal F of the same Zr atom. Its starting surface lies 0.1 eV above its lowest form. Its own record lists a doubt.", "r²SCAN+rVV10": 1.07, "HSE06-D3(BJ)": 1.08, "rev-vdW-DF2": 1.19, "RPBE": 2.1, "ωB97M-V": 1.09}]}, {"quantity": "the adsorption energy, in eV", "methods_and_checks": [{"for": ["CaF₂(111)", "GaF₃(01-12) at its fivefold site", "GaF₃(01-12) with one added GaF₃ unit", "GaN(0001), with three F for every four top Ga atoms", "HfF₄(-111)", "HfF₄(100)", "HfF₄(100) with one added HfF₄ unit", "InF₃(01-12)", "LaF₃(0001)", "LiF(100)", "MgF₂(110)", "ScF₃(100) at its fivefold site", "ScF₃(100) at its sixfold site", "SnF₄(001)", "SrF₂(111)", "YF₃(010)", "ZnF₂(110)", "amorphous AlF₃", "amorphous AlOF", "amorphous Al₂O₃ with 7.2 F per nm²", "amorphous GaF₃", "amorphous HfF₄", "amorphous HfOF₂", "amorphous HfO₂ with 6.7 F per nm²", "amorphous ZrF₄", "fluorinated anatase TiO₂(101), with 10.3 F per nm²", "fluorinated bixbyite In₂O₃(111), with 3.4 F per nm²", "fluorinated bixbyite Y₂O₃(111), with 3.1 F per nm²", "fluorinated monoclinic HfO₂(-111), with 18.3 F per nm²", "fluorinated monoclinic ZrO₂(-111), with 18.0 F per nm²", "fluorinated rutile SnO₂(110), with 9.3 F per nm²", "fluorinated α-Al₂O₃(0001), with 10.2 F per nm²", "fluorinated α-Al₂O₃(0001), with 15.3 F per nm²", "fluorinated β-Ga₂O₃(010), with 11.6 F per nm²", "α-AlF₃(01-12) at its fivefold site", "α-AlF₃(01-12) at its sixfold site", "α-AlF₃(01-12) with one added AlF₃ unit", "α-AlF₃(11-20)", "β-PbF₂(111)", "β-ZrF₄(-111)", "β-ZrF₄(100)", "β-ZrF₄(100) with one added ZrF₄ unit"], "about": "A model of a step in thermal atomic layer etching. Materials and reagents are varied systematically, so this pair needn't be a known or workable etch. A star marks what is bound to the surface. Each gas is the one written molecule, though some would condense or form dimers, as those of Al and Ga do strongly. Plane-wave PAW DFT on slabs in the DFT code, with no zero-point terms. A learned potential proposed the structures, r²SCAN+rVV10 converged them, and any other method is a single point on those. This sort missed our check against the temperatures at which chlorosilanes begin to exchange Cl for F on fluoride powders, which tests only an order. Over 14 cases, the path's highest point over the free reagent in r²SCAN+rVV10 put 16 of 22 like pairs (73%) in the measured order, where the mark was 75% and chance gives 50%. No other reagent or sort of surface was tested. Si(CH₃)₄, which doesn't react, lay above SiCl₄ on 5 of the 5 fluorides that have both values, where the mark was 5 of 6. No single step's measured barrier was found. RPBE has no dispersion term, so can put a state that dispersion binds, as it does a large adsorbed molecule, far too high. The methods' agreement is therefore also counted without it. A search with twice the effort and another seed led DFT to a highest saddle or a product over 0.1 eV lower in 8 of 28 repeated cases (by up to 1.19 eV), and to another sort of outcome in 3. On bare oxides alone, it found a lower one in 4 of 7. "}, {"for": ["amorphous SiO₂ with 4.1 F per nm²", "α-cristobalite SiO₂(101) with 4.9 F per nm²", "β-Si₃N₄(0001) with 6.0 F and 6.0 NH per nm²"], "about": "A model of a step in thermal atomic layer etching. Materials and reagents are varied systematically, so this pair needn't be a known or workable etch. A star marks what is bound to the surface. Each gas is the one written molecule, though some would condense or form dimers, as those of Al and Ga do strongly. Plane-wave PAW DFT on slabs in the DFT code, with no zero-point terms. A learned potential proposed the structures, r²SCAN+rVV10 converged them, and any other method is a single point on those. This sort missed our check against the temperatures at which chlorosilanes begin to exchange Cl for F on fluoride powders, which tests only an order. Over 14 cases, the path's highest point over the free reagent in r²SCAN+rVV10 put 16 of 22 like pairs (73%) in the measured order, where the mark was 75% and chance gives 50%. No other reagent or sort of surface was tested. Si(CH₃)₄, which doesn't react, lay above SiCl₄ on 5 of the 5 fluorides that have both values, where the mark was 5 of 6. No single step's measured barrier was found. RPBE has no dispersion term, so can put a state that dispersion binds, as it does a large adsorbed molecule, far too high. The methods' agreement is therefore also counted without it. A value “on a cluster” is a hybrid's on the slab, corrected to the named method on a cluster that is cut from it, and so isn't independent of that hybrid's. A search with twice the effort and another seed led DFT to a highest saddle or a product over 0.1 eV lower in 8 of 28 repeated cases (by up to 1.19 eV), and to another sort of outcome in 3. On bare oxides alone, it found a lower one in 4 of 7. "}], "members": [{"member": "CaF₂(111)", "note": "F* + Si(CH₃)₄ → CH₃* + SiF(CH₃)₃. Its own record lists a doubt.", "r²SCAN+rVV10": -0.35, "HSE06-D3(BJ)": -0.47, "rev-vdW-DF2": -0.27, "RPBE": 0.23, "ωB97M-V": -0.34}, {"member": "GaF₃(01-12) at its fivefold site", "note": "F* + Si(CH₃)₄ → CH₃* + SiF(CH₃)₃.", "r²SCAN+rVV10": -1.1, "HSE06-D3(BJ)": -0.98, "rev-vdW-DF2": -0.89, "RPBE": 0.08, "ωB97M-V": -0.99}, {"member": "GaF₃(01-12) with one added GaF₃ unit", "note": "F* + Si(CH₃)₄ → CH₃* + SiF(CH₃)₃. Its own record lists a doubt.", "r²SCAN+rVV10": -1.07, "HSE06-D3(BJ)": -0.94, "rev-vdW-DF2": -0.86, "RPBE": 0.15, "ωB97M-V": -0.96}, {"member": "GaN(0001), with three F for every four top Ga atoms", "note": "F* + Si(CH₃)₄ → CH₃* + SiF(CH₃)₃. Its own record lists a doubt.", "r²SCAN+rVV10": -1.13, "HSE06-D3(BJ)": -1.44, "rev-vdW-DF2": -0.76, "RPBE": 0.38, "ωB97M-V": -0.97}, {"member": "HfF₄(-111)", "note": "F* + Si(CH₃)₄ → CH₃* + SiF(CH₃)₃.", "r²SCAN+rVV10": -0.5, "HSE06-D3(BJ)": -0.47, "rev-vdW-DF2": -0.29, "RPBE": 0.64, "ωB97M-V": -0.46}, {"member": "HfF₄(100)", "note": "F* + Si(CH₃)₄ → CH₃* + SiF(CH₃)₃.", "r²SCAN+rVV10": -0.59, "HSE06-D3(BJ)": -0.57, "rev-vdW-DF2": -0.39, "RPBE": 0.46, "ωB97M-V": -0.58}, {"member": "HfF₄(100) with one added HfF₄ unit", "note": "F* + Si(CH₃)₄ → CH₃* + SiF(CH₃)₃. Its starting surface lies 0.1 eV above its lowest form. Its own record lists a doubt.", "r²SCAN+rVV10": -0.62, "HSE06-D3(BJ)": -0.59, "rev-vdW-DF2": -0.38, "RPBE": 0.56, "ωB97M-V": -0.6}, {"member": "InF₃(01-12)", "note": "F* + Si(CH₃)₄ → CH₃* + SiF(CH₃)₃. Its own record lists a doubt.", "r²SCAN+rVV10": -0.44, "HSE06-D3(BJ)": -0.43, "rev-vdW-DF2": -0.33, "RPBE": 0.29, "ωB97M-V": -0.41}, {"member": "LaF₃(0001)", "note": "F* + Si(CH₃)₄ → CH₃* + SiF(CH₃)₃. Its own record lists a doubt.", "r²SCAN+rVV10": -0.53, "HSE06-D3(BJ)": -0.6, "rev-vdW-DF2": -0.37, "RPBE": 0.59, "ωB97M-V": -0.55}, {"member": "LiF(100)", "note": "F* + Si(CH₃)₄ → CH₃* + SiF(CH₃)₃. Its own record lists a doubt.", "r²SCAN+rVV10": -0.32, "HSE06-D3(BJ)": -0.51, "rev-vdW-DF2": -0.25, "RPBE": 0.2, "ωB97M-V": -0.31}, {"member": "MgF₂(110)", "note": "F* + Si(CH₃)₄ → CH₃* + SiF(CH₃)₃. Once the gas had left, the ligand moved to another atom.", "r²SCAN+rVV10": -0.93, "HSE06-D3(BJ)": -0.98, "rev-vdW-DF2": -0.74, "RPBE": 0.13, "ωB97M-V": -0.91}, {"member": "ScF₃(100) at its fivefold site", "note": "F* + Si(CH₃)₄ → CH₃* + SiF(CH₃)₃. Its own record lists a doubt.", "r²SCAN+rVV10": -0.85, "HSE06-D3(BJ)": -0.87, "rev-vdW-DF2": -0.69, "RPBE": -0.08, "ωB97M-V": -0.84}, {"member": "ScF₃(100) at its sixfold site", "note": "F* + Si(CH₃)₄ → CH₃* + SiF(CH₃)₃.", "r²SCAN+rVV10": -0.87, "HSE06-D3(BJ)": -0.89, "rev-vdW-DF2": -0.71, "RPBE": -0.09, "ωB97M-V": -0.86}, {"member": "SnF₄(001)", "note": "F* + Si(CH₃)₄ → CH₃* + SiF(CH₃)₃.", "r²SCAN+rVV10": -0.32, "HSE06-D3(BJ)": -0.3, "rev-vdW-DF2": -0.24, "RPBE": 0.27}, {"member": "SrF₂(111)", "note": "F* + Si(CH₃)₄ → CH₃* + SiF(CH₃)₃.", "r²SCAN+rVV10": -0.37, "HSE06-D3(BJ)": -0.5, "rev-vdW-DF2": -0.29, "RPBE": 0.18, "ωB97M-V": -0.37}, {"member": "YF₃(010)", "note": "F* + Si(CH₃)₄ → CH₃* + SiF(CH₃)₃.", "r²SCAN+rVV10": -0.44, "HSE06-D3(BJ)": -0.48, "rev-vdW-DF2": -0.3, "RPBE": 0.46, "ωB97M-V": -0.45}, {"member": "ZnF₂(110)", "note": "F* + Si(CH₃)₄ → CH₃* + SiF(CH₃)₃.", "r²SCAN+rVV10": -1.01, "HSE06-D3(BJ)": -0.9, "rev-vdW-DF2": -0.74, "RPBE": 0.31, "ωB97M-V": -0.91}, {"member": "amorphous AlF₃", "note": "F* + Si(CH₃)₄ → CH₃* + SiF(CH₃)₃. Its own record lists a doubt.", "r²SCAN+rVV10": -0.7, "HSE06-D3(BJ)": -0.71, "rev-vdW-DF2": -0.56, "RPBE": 0.0, "ωB97M-V": -0.68}, {"member": "amorphous AlOF", "note": "F* + Si(CH₃)₄ → CH₃* + SiF(CH₃)₃. Once the gas had left, the ligand moved to another atom. Its starting surface lies 0.2 eV above its lowest form. Its own record lists a doubt.", "r²SCAN+rVV10": -0.61, "HSE06-D3(BJ)": -0.7, "rev-vdW-DF2": -0.48, "RPBE": 0.34, "ωB97M-V": -0.62}, {"member": "amorphous Al₂O₃ with 7.2 F per nm²", "note": "F* + Si(CH₃)₄ → CH₃* + SiF(CH₃)₃. It's on the prepared surface, which can rebuild to a lower form. Its own record lists a doubt.", "r²SCAN+rVV10": -0.52, "HSE06-D3(BJ)": -0.56, "rev-vdW-DF2": -0.4, "RPBE": 0.45, "ωB97M-V": -0.55}, {"member": "amorphous GaF₃", "note": "F* + Si(CH₃)₄ → CH₃* + SiF(CH₃)₃. Its own record lists a doubt.", "r²SCAN+rVV10": -0.53, "HSE06-D3(BJ)": -0.58, "rev-vdW-DF2": -0.47, "RPBE": 0.26, "ωB97M-V": -0.54}, {"member": "amorphous HfF₄", "note": "F* + Si(CH₃)₄ → CH₃* + SiF(CH₃)₃. Its own record lists a doubt.", "r²SCAN+rVV10": -0.53, "HSE06-D3(BJ)": -0.54, "rev-vdW-DF2": -0.38, "RPBE": 0.34, "ωB97M-V": -0.53}, {"member": "amorphous HfOF₂", "note": "F* + Si(CH₃)₄ → CH₃* + SiF(CH₃)₃. Its starting surface lies 0.2 eV above its lowest form. Its own record lists a doubt.", "r²SCAN+rVV10": -0.83, "HSE06-D3(BJ)": -0.86, "rev-vdW-DF2": -0.62, "RPBE": 0.3, "ωB97M-V": -0.85}, {"member": "amorphous HfO₂ with 6.7 F per nm²", "note": "F* + Si(CH₃)₄ → CH₃* + SiF(CH₃)₃. The whole face can rebuild to a lower form. Its starting surface lies 0.2 eV above its lowest form. Its own record lists a doubt.", "r²SCAN+rVV10": -0.67, "HSE06-D3(BJ)": -0.83, "rev-vdW-DF2": -0.52, "RPBE": 0.28, "ωB97M-V": -0.71}, {"member": "amorphous SiO₂ with 4.1 F per nm²", "note": "F* + Si(CH₃)₄ → CH₃* + SiF(CH₃)₃. It's on the prepared surface, which can rebuild to a lower form. Its own record lists a doubt.", "r²SCAN+rVV10": -0.48, "CCSD(T) on a cluster": -0.51, "HSE06-D3(BJ)": -0.57, "rev-vdW-DF2": -0.41, "RPBE": 0.47, "ωB97M-V": -0.52}, {"member": "amorphous ZrF₄", "note": "F* + Si(CH₃)₄ → CH₃* + SiF(CH₃)₃. Its own record lists a doubt.", "r²SCAN+rVV10": -0.48, "HSE06-D3(BJ)": -0.55, "rev-vdW-DF2": -0.38, "RPBE": 0.34, "ωB97M-V": -0.5}, {"member": "fluorinated anatase TiO₂(101), with 10.3 F per nm²", "note": "F* + Si(CH₃)₄ → CH₃* + SiF(CH₃)₃.", "r²SCAN+rVV10": -0.35, "HSE06-D3(BJ)": -0.45, "rev-vdW-DF2": -0.29, "RPBE": 0.24}, {"member": "fluorinated bixbyite In₂O₃(111), with 3.4 F per nm²", "note": "F* + Si(CH₃)₄ → CH₃* + SiF(CH₃)₃. Its own record lists a doubt.", "r²SCAN+rVV10": -0.7, "HSE06-D3(BJ)": -0.78, "rev-vdW-DF2": -0.51, "RPBE": 0.32, "ωB97M-V": -0.71}, {"member": "fluorinated bixbyite Y₂O₃(111), with 3.1 F per nm²", "note": "F* + Si(CH₃)₄ → CH₃* + SiF(CH₃)₃. Its own record lists a doubt.", "r²SCAN+rVV10": -0.69, "HSE06-D3(BJ)": -0.9, "rev-vdW-DF2": -0.57, "RPBE": 0.18, "ωB97M-V": -0.71}, {"member": "fluorinated monoclinic HfO₂(-111), with 18.3 F per nm²", "note": "F* + Si(CH₃)₄ → CH₃* + SiF(CH₃)₃. It's on the prepared surface, which can rebuild to a lower form. Its own record lists a doubt.", "r²SCAN+rVV10": -0.41, "HSE06-D3(BJ)": -0.48, "rev-vdW-DF2": -0.3, "RPBE": 0.31, "ωB97M-V": -0.44}, {"member": "fluorinated monoclinic ZrO₂(-111), with 18.0 F per nm²", "note": "F* + Si(CH₃)₄ → CH₃* + SiF(CH₃)₃. It's on the prepared surface, which can rebuild to a lower form. Its own record lists a doubt.", "r²SCAN+rVV10": -0.39, "HSE06-D3(BJ)": -0.5, "rev-vdW-DF2": -0.32, "RPBE": 0.28, "ωB97M-V": -0.43}, {"member": "fluorinated rutile SnO₂(110), with 9.3 F per nm²", "note": "F* + Si(CH₃)₄ → CH₃* + SiF(CH₃)₃. Its own record lists a doubt.", "r²SCAN+rVV10": -0.51, "HSE06-D3(BJ)": -0.49, "rev-vdW-DF2": -0.5, "RPBE": 0.15}, {"member": "fluorinated α-Al₂O₃(0001), with 10.2 F per nm²", "note": "F* + Si(CH₃)₄ → CH₃* + SiF(CH₃)₃. It's on the prepared surface, which can rebuild to a lower form. Its own record lists a doubt.", "r²SCAN+rVV10": -0.35, "HSE06-D3(BJ)": -0.35, "rev-vdW-DF2": -0.22, "RPBE": 0.4, "ωB97M-V": -0.36}, {"member": "fluorinated α-Al₂O₃(0001), with 15.3 F per nm²", "note": "F* + Si(CH₃)₄ → CH₃* + SiF(CH₃)₃. Its own record lists a doubt.", "r²SCAN+rVV10": -0.27, "HSE06-D3(BJ)": -0.37, "rev-vdW-DF2": -0.24, "RPBE": 0.16, "ωB97M-V": -0.3}, {"member": "fluorinated β-Ga₂O₃(010), with 11.6 F per nm²", "note": "F* + Si(CH₃)₄ → CH₃* + SiF(CH₃)₃. It's on the prepared surface, which can rebuild to a lower form. Its own record lists a doubt.", "r²SCAN+rVV10": -0.84, "HSE06-D3(BJ)": -0.84, "rev-vdW-DF2": -0.59, "RPBE": 0.48, "ωB97M-V": -0.7}, {"member": "α-AlF₃(01-12) at its fivefold site", "note": "F* + Si(CH₃)₄ → CH₃* + SiF(CH₃)₃.", "r²SCAN+rVV10": -0.94, "HSE06-D3(BJ)": -0.89, "rev-vdW-DF2": -0.74, "RPBE": 0.13, "ωB97M-V": -0.89}, {"member": "α-AlF₃(01-12) at its sixfold site", "note": "F* + Si(CH₃)₄ → CH₃* + SiF(CH₃)₃. Its own record lists a doubt.", "r²SCAN+rVV10": -0.93, "HSE06-D3(BJ)": -0.89, "rev-vdW-DF2": -0.74, "RPBE": 0.12, "ωB97M-V": -0.89}, {"member": "α-AlF₃(01-12) with one added AlF₃ unit", "note": "F* + Si(CH₃)₄ → CH₃* + SiF(CH₃)₃. Its own record lists a doubt.", "r²SCAN+rVV10": -0.92, "HSE06-D3(BJ)": -0.88, "rev-vdW-DF2": -0.72, "RPBE": 0.17, "ωB97M-V": -0.88}, {"member": "α-AlF₃(11-20)", "note": "F* + Si(CH₃)₄ → CH₃* + SiF(CH₃)₃.", "r²SCAN+rVV10": -0.68, "HSE06-D3(BJ)": -0.66, "rev-vdW-DF2": -0.51, "RPBE": 0.17, "ωB97M-V": -0.65}, {"member": "α-cristobalite SiO₂(101) with 4.9 F per nm²", "note": "F* + Si(CH₃)₄ → CH₃* + SiF(CH₃)₃.", "r²SCAN+rVV10": -0.35, "CCSD(T) on a cluster": -0.36, "HSE06-D3(BJ)": -0.4, "rev-vdW-DF2": -0.29, "RPBE": 0.23, "ωB97M-V": -0.37}, {"member": "β-PbF₂(111)", "note": "F* + Si(CH₃)₄ → CH₃* + SiF(CH₃)₃. With a first anionic ligand this site rebuilds locally, which in three cases gained only 0.1 to 0.2 eV in r²SCAN+rVV10. The other methods probably differ mostly over that, and not over the exchange. The vacancy rebuilds likewise. It's on the prepared surface, which can rebuild to a lower form. Its own record lists a doubt.", "r²SCAN+rVV10": -0.43, "HSE06-D3(BJ)": -0.47, "rev-vdW-DF2": -0.26, "RPBE": 0.48, "ωB97M-V": -0.43}, {"member": "β-Si₃N₄(0001) with 6.0 F and 6.0 NH per nm²", "note": "F* + Si(CH₃)₄ → CH₃* + SiF(CH₃)₃. Its own record lists a doubt.", "r²SCAN+rVV10": -0.37, "CCSD(T) on a cluster": -0.4, "HSE06-D3(BJ)": -0.43, "rev-vdW-DF2": -0.31, "RPBE": 0.27, "ωB97M-V": -0.4}, {"member": "β-ZrF₄(-111)", "note": "F* + Si(CH₃)₄ → CH₃* + SiF(CH₃)₃.", "r²SCAN+rVV10": -0.5, "HSE06-D3(BJ)": -0.55, "rev-vdW-DF2": -0.39, "RPBE": 0.37, "ωB97M-V": -0.5}, {"member": "β-ZrF₄(100)", "note": "F* + Si(CH₃)₄ → CH₃* + SiF(CH₃)₃. Its own record lists a doubt.", "r²SCAN+rVV10": -0.54, "HSE06-D3(BJ)": -0.53, "rev-vdW-DF2": -0.36, "RPBE": 0.49, "ωB97M-V": -0.53}, {"member": "β-ZrF₄(100) with one added ZrF₄ unit", "note": "F* + Si(CH₃)₄ → CH₃* + SiF(CH₃)₃. Its starting surface lies 0.1 eV above its lowest form. Its own record lists a doubt.", "r²SCAN+rVV10": -0.56, "HSE06-D3(BJ)": -0.55, "rev-vdW-DF2": -0.35, "RPBE": 0.58, "ωB97M-V": -0.54}], "agreement": {"margin": 0.03, "all methods but RPBE and CCSD(T) on a cluster": {"on_each_member's_sign": {"agree": 45, "disagree": 0}, "on_each_pair's_order": {"agree": 749, "disagree": 42, "too_close_to_tell": 199}}, "all methods": {"on_each_member's_sign": {"agree": 2, "disagree": 42, "too_close_to_tell": 1}, "on_each_pair's_order": {"agree": 431, "disagree": 371, "too_close_to_tell": 188}}, "HSE06-D3(BJ) against r²SCAN+rVV10": {"on_each_member's_sign": {"agree": 45, "disagree": 0}, "on_each_pair's_order": {"agree": 791, "disagree": 14, "too_close_to_tell": 185}, "mean_difference": -0.038, "mean_absolute_difference_as_percent_of_the_mean_size": 11.0, "mean_absolute_difference_in_changes_between_members_as_percent_of_their_mean_size": 34.0}, "rev-vdW-DF2 against r²SCAN+rVV10": {"on_each_member's_sign": {"agree": 45, "disagree": 0}, "on_each_pair's_order": {"agree": 795, "disagree": 14, "too_close_to_tell": 181}, "mean_difference": 0.146, "mean_absolute_difference_as_percent_of_the_mean_size": 23.9, "mean_absolute_difference_in_changes_between_members_as_percent_of_their_mean_size": 29.6}, "ωB97M-V against r²SCAN+rVV10": {"on_each_member's_sign": {"agree": 42, "disagree": 0}, "on_each_pair's_order": {"agree": 747, "disagree": 0, "too_close_to_tell": 114}, "mean_difference": 0.0143, "mean_absolute_difference_as_percent_of_the_mean_size": 5.2, "mean_absolute_difference_in_changes_between_members_as_percent_of_their_mean_size": 18.2}, "RPBE against r²SCAN+rVV10": {"on_each_member's_sign": {"agree": 2, "disagree": 42, "too_close_to_tell": 1}, "on_each_pair's_order": {"agree": 452, "disagree": 339, "too_close_to_tell": 199}, "mean_difference": 0.902, "mean_absolute_difference_as_percent_of_the_mean_size": 147.5, "mean_absolute_difference_in_changes_between_members_as_percent_of_their_mean_size": 104.1}, "CCSD(T) on a cluster against r²SCAN+rVV10": {"on_each_member's_sign": {"agree": 3, "disagree": 0}, "on_each_pair's_order": {"agree": 2, "disagree": 0, "too_close_to_tell": 1}, "mean_difference": -0.0233, "mean_absolute_difference_as_percent_of_the_mean_size": 5.8, "mean_absolute_difference_in_changes_between_members_as_percent_of_their_mean_size": 15.4}}}, {"quantity": "the reaction energy, in eV", "methods_and_checks": [{"for": ["CaF₂(111)", "GaF₃(01-12) at its fivefold site", "GaF₃(01-12) with one added GaF₃ unit", "GaN(0001), with three F for every four top Ga atoms", "HfF₄(-111)", "HfF₄(100)", "HfF₄(100) with one added HfF₄ unit", "InF₃(01-12)", "LaF₃(0001)", "LiF(100)", "MgF₂(110)", "ScF₃(100) at its fivefold site", "ScF₃(100) at its sixfold site", "SnF₄(001)", "SrF₂(111)", "YF₃(010)", "ZnF₂(110)", "amorphous AlF₃", "amorphous AlOF", "amorphous Al₂O₃ with 7.2 F per nm²", "amorphous GaF₃", "amorphous HfF₄", "amorphous HfOF₂", "amorphous HfO₂ with 6.7 F per nm²", "amorphous ZrF₄", "fluorinated anatase TiO₂(101), with 10.3 F per nm²", "fluorinated bixbyite In₂O₃(111), with 3.4 F per nm²", "fluorinated bixbyite Y₂O₃(111), with 3.1 F per nm²", "fluorinated monoclinic HfO₂(-111), with 18.3 F per nm²", "fluorinated monoclinic ZrO₂(-111), with 18.0 F per nm²", "fluorinated rutile SnO₂(110), with 9.3 F per nm²", "fluorinated α-Al₂O₃(0001), with 10.2 F per nm²", "fluorinated α-Al₂O₃(0001), with 15.3 F per nm²", "fluorinated β-Ga₂O₃(010), with 11.6 F per nm²", "α-AlF₃(01-12) at its fivefold site", "α-AlF₃(01-12) at its sixfold site", "α-AlF₃(01-12) with one added AlF₃ unit", "α-AlF₃(11-20)", "β-PbF₂(111)", "β-ZrF₄(-111)", "β-ZrF₄(100)", "β-ZrF₄(100) with one added ZrF₄ unit"], "about": "A model of a step in thermal atomic layer etching. Materials and reagents are varied systematically, so this pair needn't be a known or workable etch. A star marks what is bound to the surface. Each gas is the one written molecule, though some would condense or form dimers, as those of Al and Ga do strongly. Plane-wave PAW DFT on slabs in the DFT code, with no zero-point terms. A learned potential proposed the structures, r²SCAN+rVV10 converged them, and any other method is a single point on those. This sort missed our check against the temperatures at which chlorosilanes begin to exchange Cl for F on fluoride powders, which tests only an order. Over 14 cases, the path's highest point over the free reagent in r²SCAN+rVV10 put 16 of 22 like pairs (73%) in the measured order, where the mark was 75% and chance gives 50%. No other reagent or sort of surface was tested. Si(CH₃)₄, which doesn't react, lay above SiCl₄ on 5 of the 5 fluorides that have both values, where the mark was 5 of 6. No single step's measured barrier was found. RPBE has no dispersion term, so can put a state that dispersion binds, as it does a large adsorbed molecule, far too high. The methods' agreement is therefore also counted without it. A search with twice the effort and another seed led DFT to a highest saddle or a product over 0.1 eV lower in 8 of 28 repeated cases (by up to 1.19 eV), and to another sort of outcome in 3. On bare oxides alone, it found a lower one in 4 of 7. "}, {"for": ["amorphous SiO₂ with 4.1 F per nm²", "α-cristobalite SiO₂(101) with 4.9 F per nm²", "β-Si₃N₄(0001) with 6.0 F and 6.0 NH per nm²"], "about": "A model of a step in thermal atomic layer etching. Materials and reagents are varied systematically, so this pair needn't be a known or workable etch. A star marks what is bound to the surface. Each gas is the one written molecule, though some would condense or form dimers, as those of Al and Ga do strongly. Plane-wave PAW DFT on slabs in the DFT code, with no zero-point terms. A learned potential proposed the structures, r²SCAN+rVV10 converged them, and any other method is a single point on those. This sort missed our check against the temperatures at which chlorosilanes begin to exchange Cl for F on fluoride powders, which tests only an order. Over 14 cases, the path's highest point over the free reagent in r²SCAN+rVV10 put 16 of 22 like pairs (73%) in the measured order, where the mark was 75% and chance gives 50%. No other reagent or sort of surface was tested. Si(CH₃)₄, which doesn't react, lay above SiCl₄ on 5 of the 5 fluorides that have both values, where the mark was 5 of 6. No single step's measured barrier was found. RPBE has no dispersion term, so can put a state that dispersion binds, as it does a large adsorbed molecule, far too high. The methods' agreement is therefore also counted without it. A value “on a cluster” is a hybrid's on the slab, corrected to the named method on a cluster that is cut from it, and so isn't independent of that hybrid's. A search with twice the effort and another seed led DFT to a highest saddle or a product over 0.1 eV lower in 8 of 28 repeated cases (by up to 1.19 eV), and to another sort of outcome in 3. On bare oxides alone, it found a lower one in 4 of 7. "}], "members": [{"member": "CaF₂(111)", "note": "F* + Si(CH₃)₄ → CH₃* + SiF(CH₃)₃. Its own record lists a doubt.", "r²SCAN+rVV10": 1.51, "HSE06-D3(BJ)": 1.5, "rev-vdW-DF2": 1.55, "RPBE": 1.64, "ωB97M-V": 1.5}, {"member": "GaF₃(01-12) at its fivefold site", "note": "F* + Si(CH₃)₄ → CH₃* + SiF(CH₃)₃.", "r²SCAN+rVV10": -0.08, "HSE06-D3(BJ)": -0.05, "rev-vdW-DF2": -0.18, "RPBE": 0.01, "ωB97M-V": -0.12}, {"member": "GaF₃(01-12) with one added GaF₃ unit", "note": "F* + Si(CH₃)₄ → CH₃* + SiF(CH₃)₃. The surface after is in the lowest form that was found with the ligand on that atom, and not the path's own. r²SCAN+rVV10 chose that product, and in RPBE the path's own is lower. Its own record lists a doubt.", "r²SCAN+rVV10": -1.14, "rev-vdW-DF2": -1.23, "RPBE": -1.21, "HSE06-D3(BJ)": -1.16, "ωB97M-V": -1.2}, {"member": "GaN(0001), with three F for every four top Ga atoms", "note": "F* + Si(CH₃)₄ → CH₃* + SiF(CH₃)₃. The surface after is in the lowest form that was found with the ligand on that atom, and not the path's own. In that form, 6 of the surface's own F have gone to new sites, and that state's energy includes this, on which the methods can differ much. Its own record lists a doubt.", "r²SCAN+rVV10": -0.82, "rev-vdW-DF2": -0.85, "RPBE": -0.8, "HSE06-D3(BJ)": -0.94, "ωB97M-V": -0.84}, {"member": "HfF₄(-111)", "note": "F* + Si(CH₃)₄ → CH₃* + SiF(CH₃)₃.", "r²SCAN+rVV10": 0.69, "HSE06-D3(BJ)": 0.67, "rev-vdW-DF2": 0.73, "RPBE": 0.81, "ωB97M-V": 0.64}, {"member": "HfF₄(100)", "note": "F* + Si(CH₃)₄ → CH₃* + SiF(CH₃)₃.", "r²SCAN+rVV10": 0.65, "HSE06-D3(BJ)": 0.63, "rev-vdW-DF2": 0.71, "RPBE": 0.8, "ωB97M-V": 0.61}, {"member": "HfF₄(100) with one added HfF₄ unit", "note": "F* + Si(CH₃)₄ → CH₃* + SiF(CH₃)₃. The surfaces before and after are each in the lowest form that was found with the ligand on that atom, and not the path's own. Any moves count from a rebuilt surface, 0.09 eV below the prepared one in r²SCAN+rVV10, in which the Hf atom has 6 F as neighbours. r²SCAN+rVV10 chose those forms, and in rev-vdW-DF2, RPBE and HSE06-D3(BJ) the path's own starting surface is lower. Its own record lists a doubt.", "r²SCAN+rVV10": 0.77, "rev-vdW-DF2": 0.61, "RPBE": 0.12, "HSE06-D3(BJ)": 0.58, "ωB97M-V": 0.76}, {"member": "InF₃(01-12)", "note": "F* + Si(CH₃)₄ → CH₃* + SiF(CH₃)₃. Its own record lists a doubt.", "r²SCAN+rVV10": -0.01, "HSE06-D3(BJ)": -0.09, "rev-vdW-DF2": -0.24, "RPBE": -0.17, "ωB97M-V": -0.03}, {"member": "LaF₃(0001)", "note": "F* + Si(CH₃)₄ → CH₃* + SiF(CH₃)₃. Its own record lists a doubt.", "r²SCAN+rVV10": 1.35, "HSE06-D3(BJ)": 1.33, "rev-vdW-DF2": 1.38, "RPBE": 1.51, "ωB97M-V": 1.35}, {"member": "LiF(100)", "note": "F* + Si(CH₃)₄ → CH₃* + SiF(CH₃)₃. Its own record lists a doubt.", "r²SCAN+rVV10": 1.95, "HSE06-D3(BJ)": 1.9, "rev-vdW-DF2": 1.99, "RPBE": 2.03, "ωB97M-V": 1.93}, {"member": "MgF₂(110)", "note": "F* + Si(CH₃)₄ → CH₃* + SiF(CH₃)₃. Once the gas had left, the ligand moved to another atom. A first search with the ligand held on the reacting atom put it 0.5 eV higher in r²SCAN+rVV10.", "r²SCAN+rVV10": 1.36, "HSE06-D3(BJ)": 1.34, "rev-vdW-DF2": 1.37, "RPBE": 1.43, "ωB97M-V": 1.34}, {"member": "ScF₃(100) at its fivefold site", "note": "F* + Si(CH₃)₄ → CH₃* + SiF(CH₃)₃. The surface after is in the lowest form that was found with the ligand on that atom, and not the path's own. r²SCAN+rVV10 chose that product, and in RPBE the path's own is lower. Its own record lists a doubt.", "r²SCAN+rVV10": 1.1, "rev-vdW-DF2": 1.34, "RPBE": 1.92, "HSE06-D3(BJ)": 1.41, "ωB97M-V": 1.1}, {"member": "ScF₃(100) at its sixfold site", "note": "F* + Si(CH₃)₄ → CH₃* + SiF(CH₃)₃. The surface after is in the lowest form that was found with the ligand on that atom, and not the path's own.", "r²SCAN+rVV10": 1.01, "rev-vdW-DF2": 1.04, "RPBE": 1.04, "HSE06-D3(BJ)": 0.99, "ωB97M-V": 0.97}, {"member": "SnF₄(001)", "note": "F* + Si(CH₃)₄ → CH₃* + SiF(CH₃)₃.", "r²SCAN+rVV10": -1.53, "HSE06-D3(BJ)": -1.59, "rev-vdW-DF2": -1.56, "RPBE": -1.37, "ωB97M-V": -1.61}, {"member": "SrF₂(111)", "note": "F* + Si(CH₃)₄ → CH₃* + SiF(CH₃)₃.", "r²SCAN+rVV10": 1.51, "HSE06-D3(BJ)": 1.5, "rev-vdW-DF2": 1.56, "RPBE": 1.64, "ωB97M-V": 1.49}, {"member": "YF₃(010)", "note": "F* + Si(CH₃)₄ → CH₃* + SiF(CH₃)₃.", "r²SCAN+rVV10": 1.27, "HSE06-D3(BJ)": 1.25, "rev-vdW-DF2": 1.28, "RPBE": 1.38, "ωB97M-V": 1.27}, {"member": "ZnF₂(110)", "note": "F* + Si(CH₃)₄ → CH₃* + SiF(CH₃)₃. The surface after is in the lowest form that was found with the ligand on that atom, and not the path's own. In that form the metal atom has moved by 1.6 Å, and the value includes that.", "r²SCAN+rVV10": 0.5, "rev-vdW-DF2": 0.15, "RPBE": -0.17, "HSE06-D3(BJ)": 0.37, "ωB97M-V": 0.47}, {"member": "amorphous AlF₃", "note": "F* + Si(CH₃)₄ → CH₃* + SiF(CH₃)₃. Its own record lists a doubt.", "r²SCAN+rVV10": 0.25, "HSE06-D3(BJ)": 0.24, "rev-vdW-DF2": 0.22, "RPBE": 0.23, "ωB97M-V": 0.21}, {"member": "amorphous AlOF", "note": "F* + Si(CH₃)₄ → CH₃* + SiF(CH₃)₃. The surfaces before and after are each in the lowest form that was found with the ligand on that atom, and not the path's own. Any moves count from a rebuilt surface, 0.21 eV below the prepared one in r²SCAN+rVV10, in which the Al atom has 4 F and 2 O as neighbours. An O and an F have also traded sites about 5 Å from that atom, which gives 0.05 eV of that gain. Its own record lists a doubt.", "r²SCAN+rVV10": 0.44, "rev-vdW-DF2": 0.41, "RPBE": 0.56, "HSE06-D3(BJ)": 0.4, "ωB97M-V": 0.38}, {"member": "amorphous Al₂O₃ with 7.2 F per nm²", "note": "F* + Si(CH₃)₄ → CH₃* + SiF(CH₃)₃. It's on the prepared surface, which can rebuild to a lower form. The surface after is in the lowest form that was found with the ligand on that atom, and not the path's own. In that form the metal atom has moved by 2.9 Å, and the value includes that. Its own record lists a doubt.", "r²SCAN+rVV10": 0.12, "rev-vdW-DF2": -0.04, "RPBE": -0.2, "HSE06-D3(BJ)": 0.15, "ωB97M-V": -0.01}, {"member": "amorphous GaF₃", "note": "F* + Si(CH₃)₄ → CH₃* + SiF(CH₃)₃. The surface after is in the lowest form that was found with the ligand on that atom, and not the path's own. Its own record lists a doubt.", "r²SCAN+rVV10": -1.27, "rev-vdW-DF2": -1.33, "RPBE": -1.27, "HSE06-D3(BJ)": -1.27, "ωB97M-V": -1.32}, {"member": "amorphous HfF₄", "note": "F* + Si(CH₃)₄ → CH₃* + SiF(CH₃)₃. Its own record lists a doubt.", "r²SCAN+rVV10": 0.67, "HSE06-D3(BJ)": 0.66, "rev-vdW-DF2": 0.71, "RPBE": 0.82, "ωB97M-V": 0.63}, {"member": "amorphous HfOF₂", "note": "F* + Si(CH₃)₄ → CH₃* + SiF(CH₃)₃. The surfaces before and after are each in the lowest form that was found with the ligand on that atom, and not the path's own. Any moves count from a rebuilt surface, 0.24 eV below the prepared one in r²SCAN+rVV10, in which the Hf atom has moved 2.1 Å and has 6 F and 1 O as neighbours. r²SCAN+rVV10 chose those forms, and in RPBE the path's own starting surface is lower, and in RPBE the path's own product is lower. Its own record lists a doubt.", "r²SCAN+rVV10": 0.73, "rev-vdW-DF2": 0.78, "RPBE": 0.83, "HSE06-D3(BJ)": 0.74, "ωB97M-V": 0.71}, {"member": "amorphous HfO₂ with 6.7 F per nm²", "note": "F* + Si(CH₃)₄ → CH₃* + SiF(CH₃)₃. The whole face can rebuild to a lower form. The surfaces before and after are each in the lowest form that was found with the ligand on that atom, and not the path's own. Any moves count from a rebuilt surface, 0.21 eV below the prepared one in r²SCAN+rVV10, in which the Hf atom has 5 F and 1 O as neighbours. An O and an F beside that atom have traded sites. Its own record lists a doubt.", "r²SCAN+rVV10": 0.69, "rev-vdW-DF2": 0.73, "RPBE": 0.79, "HSE06-D3(BJ)": 0.69, "ωB97M-V": 0.66}, {"member": "amorphous SiO₂ with 4.1 F per nm²", "note": "F* + Si(CH₃)₄ → CH₃* + SiF(CH₃)₃. It's on the prepared surface, which can rebuild to a lower form. Its own record lists a doubt.", "r²SCAN+rVV10": -0.22, "CCSD(T) on a cluster": -0.19, "HSE06-D3(BJ)": -0.23, "rev-vdW-DF2": -0.25, "RPBE": -0.23, "ωB97M-V": -0.25}, {"member": "amorphous ZrF₄", "note": "F* + Si(CH₃)₄ → CH₃* + SiF(CH₃)₃. Its own record lists a doubt.", "r²SCAN+rVV10": 0.8, "HSE06-D3(BJ)": 0.79, "rev-vdW-DF2": 0.85, "RPBE": 0.86, "ωB97M-V": 0.78}, {"member": "fluorinated anatase TiO₂(101), with 10.3 F per nm²", "note": "F* + Si(CH₃)₄ → CH₃* + SiF(CH₃)₃.", "r²SCAN+rVV10": 0.31, "HSE06-D3(BJ)": 0.2, "rev-vdW-DF2": 0.37, "RPBE": 0.52}, {"member": "fluorinated bixbyite In₂O₃(111), with 3.4 F per nm²", "note": "F* + Si(CH₃)₄ → CH₃* + SiF(CH₃)₃. Its own record lists a doubt.", "r²SCAN+rVV10": 0.39, "HSE06-D3(BJ)": 0.29, "rev-vdW-DF2": 0.3, "RPBE": 0.45, "ωB97M-V": 0.34}, {"member": "fluorinated bixbyite Y₂O₃(111), with 3.1 F per nm²", "note": "F* + Si(CH₃)₄ → CH₃* + SiF(CH₃)₃. Its own record lists a doubt. ", "r²SCAN+rVV10": 1.36, "HSE06-D3(BJ)": 1.33, "rev-vdW-DF2": 1.39, "RPBE": 1.51, "ωB97M-V": 1.34}, {"member": "fluorinated monoclinic HfO₂(-111), with 18.3 F per nm²", "note": "F* + Si(CH₃)₄ → CH₃* + SiF(CH₃)₃. It's on the prepared surface, which can rebuild to a lower form. The surface after is in the lowest form that was found with the ligand on that atom, and not the path's own. Its own record lists a doubt.", "r²SCAN+rVV10": 0.71, "rev-vdW-DF2": 0.74, "RPBE": 0.87, "HSE06-D3(BJ)": 0.65, "ωB97M-V": 0.66}, {"member": "fluorinated monoclinic ZrO₂(-111), with 18.0 F per nm²", "note": "F* + Si(CH₃)₄ → CH₃* + SiF(CH₃)₃. It's on the prepared surface, which can rebuild to a lower form. The surface after is in the lowest form that was found with the ligand on that atom, and not the path's own. Its own record lists a doubt.", "r²SCAN+rVV10": 0.67, "rev-vdW-DF2": 0.71, "RPBE": 0.85, "HSE06-D3(BJ)": 0.62, "ωB97M-V": 0.65}, {"member": "fluorinated rutile SnO₂(110), with 9.3 F per nm²", "note": "F* + Si(CH₃)₄ → CH₃* + SiF(CH₃)₃. The surface after is in the lowest form that was found with the ligand on that atom, and not the path's own. Its own record lists a doubt.", "r²SCAN+rVV10": -1.14, "rev-vdW-DF2": -1.21, "RPBE": -0.97, "HSE06-D3(BJ)": -1.21, "ωB97M-V": -1.21}, {"member": "fluorinated α-Al₂O₃(0001), with 10.2 F per nm²", "note": "F* + Si(CH₃)₄ → CH₃* + SiF(CH₃)₃. It's on the prepared surface, which can rebuild to a lower form. Its own record lists a doubt.", "r²SCAN+rVV10": 0.04, "HSE06-D3(BJ)": 0.01, "rev-vdW-DF2": 0.03, "RPBE": 0.09, "ωB97M-V": 0.0}, {"member": "fluorinated α-Al₂O₃(0001), with 15.3 F per nm²", "note": "F* + Si(CH₃)₄ → CH₃* + SiF(CH₃)₃. The surface after is in the lowest form that was found with the ligand on that atom, and not the path's own. Its own record lists a doubt.", "r²SCAN+rVV10": 1.32, "rev-vdW-DF2": 1.27, "RPBE": 1.45, "HSE06-D3(BJ)": 1.24, "ωB97M-V": 1.27}, {"member": "fluorinated β-Ga₂O₃(010), with 11.6 F per nm²", "note": "F* + Si(CH₃)₄ → CH₃* + SiF(CH₃)₃. It's on the prepared surface, which can rebuild to a lower form. The surface after is in the lowest form that was found with the ligand on that atom, and not the path's own. In that form, 3 of the surface's own F have gone to new sites, and that state's energy includes this, on which the methods can differ much. Its own record lists a doubt.", "r²SCAN+rVV10": -0.64, "rev-vdW-DF2": -0.83, "RPBE": -1.0, "HSE06-D3(BJ)": -0.86, "ωB97M-V": -0.64}, {"member": "α-AlF₃(01-12) at its fivefold site", "note": "F* + Si(CH₃)₄ → CH₃* + SiF(CH₃)₃.", "r²SCAN+rVV10": 1.2, "HSE06-D3(BJ)": 1.21, "rev-vdW-DF2": 1.14, "RPBE": 1.25, "ωB97M-V": 1.15}, {"member": "α-AlF₃(01-12) at its sixfold site", "note": "F* + Si(CH₃)₄ → CH₃* + SiF(CH₃)₃. The surface after is in the lowest form that was found with the ligand on that atom, and not the path's own. Its own record lists a doubt.", "r²SCAN+rVV10": 0.47, "rev-vdW-DF2": 0.42, "RPBE": 0.48, "HSE06-D3(BJ)": 0.44, "ωB97M-V": 0.42}, {"member": "α-AlF₃(01-12) with one added AlF₃ unit", "note": "F* + Si(CH₃)₄ → CH₃* + SiF(CH₃)₃. The surface after is in the lowest form that was found with the ligand on that atom, and not the path's own. Its own record lists a doubt.", "r²SCAN+rVV10": 0.17, "rev-vdW-DF2": 0.14, "RPBE": 0.13, "HSE06-D3(BJ)": 0.16, "ωB97M-V": 0.13}, {"member": "α-AlF₃(11-20)", "note": "F* + Si(CH₃)₄ → CH₃* + SiF(CH₃)₃.", "r²SCAN+rVV10": 0.18, "HSE06-D3(BJ)": 0.16, "rev-vdW-DF2": 0.16, "RPBE": 0.26, "ωB97M-V": 0.14}, {"member": "α-cristobalite SiO₂(101) with 4.9 F per nm²", "note": "F* + Si(CH₃)₄ → CH₃* + SiF(CH₃)₃.", "r²SCAN+rVV10": -0.27, "CCSD(T) on a cluster": -0.23, "HSE06-D3(BJ)": -0.28, "rev-vdW-DF2": -0.3, "RPBE": -0.23, "ωB97M-V": -0.3}, {"member": "β-PbF₂(111)", "note": "F* + Si(CH₃)₄ → CH₃* + SiF(CH₃)₃. With a first anionic ligand this site rebuilds locally, which in three cases gained only 0.1 to 0.2 eV in r²SCAN+rVV10. The other methods probably differ mostly over that, and not over the exchange. The vacancy rebuilds likewise. It's on the prepared surface, which can rebuild to a lower form. Its own record lists a doubt. ", "r²SCAN+rVV10": 0.62, "HSE06-D3(BJ)": 0.99, "rev-vdW-DF2": 1.39, "RPBE": 2.27, "ωB97M-V": 0.67}, {"member": "β-Si₃N₄(0001) with 6.0 F and 6.0 NH per nm²", "note": "F* + Si(CH₃)₄ → CH₃* + SiF(CH₃)₃. Its own record lists a doubt.", "r²SCAN+rVV10": 0.09, "CCSD(T) on a cluster": 0.07, "HSE06-D3(BJ)": 0.03, "rev-vdW-DF2": 0.05, "RPBE": 0.2, "ωB97M-V": 0.04}, {"member": "β-ZrF₄(-111)", "note": "F* + Si(CH₃)₄ → CH₃* + SiF(CH₃)₃.", "r²SCAN+rVV10": 0.8, "HSE06-D3(BJ)": 0.82, "rev-vdW-DF2": 0.87, "RPBE": 0.95, "ωB97M-V": 0.8}, {"member": "β-ZrF₄(100)", "note": "F* + Si(CH₃)₄ → CH₃* + SiF(CH₃)₃. Its own record lists a doubt.", "r²SCAN+rVV10": 0.72, "HSE06-D3(BJ)": 0.71, "rev-vdW-DF2": 0.8, "RPBE": 0.93, "ωB97M-V": 0.72}, {"member": "β-ZrF₄(100) with one added ZrF₄ unit", "note": "F* + Si(CH₃)₄ → CH₃* + SiF(CH₃)₃. The surfaces before and after are each in the lowest form that was found with the ligand on that atom, and not the path's own. Any moves count from a rebuilt surface, 0.06 eV below the prepared one in r²SCAN+rVV10, in which the Zr atom has 6 F as neighbours. r²SCAN+rVV10 chose those forms, and in rev-vdW-DF2, RPBE and HSE06-D3(BJ) the path's own starting surface is lower. Its own record lists a doubt.", "r²SCAN+rVV10": 0.77, "rev-vdW-DF2": 0.65, "RPBE": 0.15, "HSE06-D3(BJ)": 0.59, "ωB97M-V": 0.81}], "agreement": {"margin": 0.03, "all methods but RPBE and CCSD(T) on a cluster": {"on_each_member's_sign": {"agree": 41, "disagree": 1, "too_close_to_tell": 3}, "on_each_pair's_order": {"agree": 893, "disagree": 48, "too_close_to_tell": 49}}, "all methods": {"on_each_member's_sign": {"agree": 39, "disagree": 2, "too_close_to_tell": 4}, "on_each_pair's_order": {"agree": 846, "disagree": 86, "too_close_to_tell": 58}}, "HSE06-D3(BJ) against r²SCAN+rVV10": {"on_each_member's_sign": {"agree": 42, "disagree": 0, "too_close_to_tell": 3}, "on_each_pair's_order": {"agree": 913, "disagree": 34, "too_close_to_tell": 43}, "mean_difference": -0.0258, "mean_absolute_difference_as_percent_of_the_mean_size": 7.9, "mean_absolute_difference_in_changes_between_members_as_percent_of_their_mean_size": 9.9}, "rev-vdW-DF2 against r²SCAN+rVV10": {"on_each_member's_sign": {"agree": 42, "disagree": 1, "too_close_to_tell": 2}, "on_each_pair's_order": {"agree": 901, "disagree": 42, "too_close_to_tell": 47}, "mean_difference": -0.00556, "mean_absolute_difference_as_percent_of_the_mean_size": 11.3, "mean_absolute_difference_in_changes_between_members_as_percent_of_their_mean_size": 15.0}, "ωB97M-V against r²SCAN+rVV10": {"on_each_member's_sign": {"agree": 41, "disagree": 0, "too_close_to_tell": 3}, "on_each_pair's_order": {"agree": 902, "disagree": 1, "too_close_to_tell": 43}, "mean_difference": -0.0307, "mean_absolute_difference_as_percent_of_the_mean_size": 4.5, "mean_absolute_difference_in_changes_between_members_as_percent_of_their_mean_size": 3.6}, "RPBE against r²SCAN+rVV10": {"on_each_member's_sign": {"agree": 41, "disagree": 2, "too_close_to_tell": 2}, "on_each_pair's_order": {"agree": 856, "disagree": 77, "too_close_to_tell": 57}, "mean_difference": 0.0687, "mean_absolute_difference_as_percent_of_the_mean_size": 26.0, "mean_absolute_difference_in_changes_between_members_as_percent_of_their_mean_size": 32.9}, "CCSD(T) on a cluster against r²SCAN+rVV10": {"on_each_member's_sign": {"agree": 3, "disagree": 0}, "on_each_pair's_order": {"agree": 3, "disagree": 0}, "mean_difference": 0.0167, "mean_absolute_difference_as_percent_of_the_mean_size": 15.5, "mean_absolute_difference_in_changes_between_members_as_percent_of_their_mean_size": 16.7}}}]}